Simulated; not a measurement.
{"series": "N atoms in place of O in amorphous Ga–Zn oxide (Ga:Zn = 2:1)", "what_changes": "the site, named by the metals about the O that was taken out", "about": "These values are gathered from the members' own records, and the series may have further members that aren't given here. A pair of members is compared in the methods that have both. The methods disagree on it if two put it in opposite orders, each by more than any stated margin, and it's otherwise too close to tell if one is within that margin. Signs are counted likewise. A percentage is null where the mean size is within the margin. Agreement between methods doesn't show that they're right.", "quantities": [{"quantity": "the level (+1/−1) from the conduction edge, in eV", "methods_and_checks": ["Plane-wave PAW DFT in our DFT code, in periodic amorphous cells of about 72 metal atoms that a learned potential quenched and r²SCAN relaxed. r²SCAN found the structures, and the hybrids are single points there. DD-PBE0 has 1/ε∞ of exact exchange, and HISS is a double range-separated hybrid. Each site is an O that was chosen at random, apart from its cell's others. \"HSE06, relaxed\" is no single point, but has each structure converged again in HSE06. At each charge DFT relaxed starting structures about the site. Where a first round of those gave a form of the wanted sort, with an even number of electrons, a learned potential proposed more. The lowest form of that sort was taken, which needn't be the lowest in the cell. Where hops were searched, it then settled, step by step, into any lower minimum that it reaches with its charge kept, either over less than 0.2 eV or, if that minimum is no hop away, by a way no higher than its lowest hop. The film wasn't annealed about it. At −1 it's the ion N³⁻ at the chosen O's site, or within 2.5 Å of it. At 0 that N has one hole, and at +1 it's bonded to a neighbouring O, wherever the two then lie. A lone N with two holes, or one that is bonded to several O, wasn't searched. A single hole counts as trapped if two atoms have at least 0.45 of its spin in r²SCAN, by Hirshfeld's moments. r²SCAN tends to spread a hole, and to distort the film too little about it. It may find none where a hybrid would, and the hybrids' single points may bind one too weakly. That, or a missed form, would make the correlation energy U too low. A formation energy has the Fermi level at the same method's conduction edge, counts N from ½N₂ and O from ½O₂ at rest, and has Kumagai and Oba's correction for a charge's images. A level (q/q′) is the Fermi level at which those charges' lowest forms tie. Unless they say otherwise, levels are counted from the same method's conduction edge in the perfect cell, with its atoms at rest, so a positive one is in the band. The valence edge is that cell's highest filled level, and a level under it means that the holes would rather be in the band. Two charges' forms may lie at different places, and what is calculated from both then includes the energy of that move. A site that has no such form, as one that traps nothing, has no value. At 30 sites of ten such defects in three compositions, r²SCAN's search was repeated with up to twice the starts and other random shakes. Of their 55 forms, 51 kept their energy within 0.05 eV. The other four differed by 0.3 to 0.5 eV (20 to 35% of r²SCAN's mean gap), two each way, so a search can miss a lower form. In cells four times as large, relaxed again in r²SCAN at the lower cutoff and with no new search, 55 formation energies moved by 0.13 eV, and 39 levels by 0.12 (root mean squares; both about 9% of that gap). Those of charged added O, of two holes and of two trapped electrons moved by up to 0.5. At the same structures, 16 r²SCAN levels differed in VASP by 0.04 eV, and 47 formation energies by 0.08 (root mean squares; 3 and 6% of that gap). From each method's conduction edge, 27 two-electron levels of added O, and of N, F or Cl in an O's place, lay on average 0.60 eV higher in r²SCAN than in the RPA with G₀W₀'s edge, and 0.42 higher in HSE06 (20 and 14% of G₀W₀'s gap). DD-PBE0's and HISS's differed from the RPA's by 2 and 4% of it (root mean squares). No energy or level of this defect in an amorphous film was compared with a measurement, so those and their trends with composition are unchecked. In crystals, the enthalpies of making Zn₃N₂, GaN and InN from their metals' oxides and N₂, with O₂ given off, were compared with measured ones, at 298 K and with r²SCAN's harmonic modes. HSE06's were 8% too low (0.39 eV for each N; a root mean square), which misses our bar of 0.2 eV, DD-PBE0's 8%, r²SCAN's 6% and HISS's 3%. HSE06's changes between metals were off by 22% of the measured changes, within our bar of 50%. In crystalline ZnO, the (0/−1) level's depth under the conduction edge was compared with a measured optical threshold. HSE06's was 45% too shallow (0.95 eV), which misses our bar of 0.3 eV, r²SCAN's 72%, DD-PBE0's 30% and HISS's 27%, though a threshold can overstate a level's depth. There HSE06 puts most of the neutral form's hole on N, as is observed. The level's change between oxides is unchecked. HSE06's gap of amorphous InGaZnO₄ is 21% under measured ones, and DD-PBE0's and HISS's are 8 to 9% over."], "members": [{"member": "cell 1, site 114 (Ga3)", "r²SCAN": -1.34, "HSE06": -1.59, "DD-PBE0": -2.2, "HISS": -2.08, "HSE06, relaxed": -1.61}, {"member": "cell 1, site 127 (Ga2Zn)", "r²SCAN": -1.04, "HSE06": -1.32, "DD-PBE0": -1.91, "HISS": -1.8, "HSE06, relaxed": -1.34}, {"member": "cell 2, site 149 (Ga3)", "note": "Its charges' forms lie 2.4 Å apart.", "r²SCAN": -1.23, "HSE06": -1.48, "DD-PBE0": -2.07, "HISS": -1.99, "HSE06, relaxed": -1.5}, {"member": "cell 2, site 156 (Ga3)", "note": "Its charges' forms lie 2.2 Å apart.", "r²SCAN": -1.26, "HSE06": -1.51, "DD-PBE0": -2.08, "HISS": -1.92, "HSE06, relaxed": -1.53}, {"member": "cell 3, site 167 (Ga3)", "r²SCAN": -1.12, "HSE06": -1.29, "DD-PBE0": -1.81, "HISS": -1.61, "HSE06, relaxed": -1.32}, {"member": "cell 3, site 93 (Ga2Zn2)", "r²SCAN": -0.98, "HSE06": -1.24, "DD-PBE0": -1.8, "HISS": -1.68, "HSE06, relaxed": -1.26}, {"member": "cell 4, site 104 (Ga2Zn)", "r²SCAN": -1.11, "HSE06": -1.34, "DD-PBE0": -1.89, "HISS": -1.72, "HSE06, relaxed": -1.36}, {"member": "cell 4, site 161 (Ga2Zn)", "r²SCAN": -0.61, "HSE06": -0.87, "DD-PBE0": -1.46, "HISS": -1.36, "HSE06, relaxed": -0.9}, {"member": "cell 5, site 118 (Ga2Zn2)", "r²SCAN": -1.23, "HSE06": -1.47, "DD-PBE0": -2.04, "HISS": -1.89, "HSE06, relaxed": -1.49}, {"member": "cell 5, site 164 (Ga2Zn)", "r²SCAN": -1.04, "HSE06": -1.28, "DD-PBE0": -1.86, "HISS": -1.77, "HSE06, relaxed": -1.3}, {"member": "cell 6, site 112 (Ga3)", "r²SCAN": -1.28, "HSE06": -1.54, "DD-PBE0": -2.13, "HISS": -2.02, "HSE06, relaxed": -1.55}, {"member": "cell 6, site 79 (Ga3)", "r²SCAN": -1.53, "HSE06": -1.79, "DD-PBE0": -2.36, "HISS": -2.23, "HSE06, relaxed": -1.8}, {"member": "cell 7, site 112 (Ga2Zn)", "r²SCAN": -1.4, "HSE06": -1.64, "DD-PBE0": -2.19, "HISS": -2.01, "HSE06, relaxed": -1.67}, {"member": "cell 7, site 136 (Ga2Zn)", "r²SCAN": -1.07, "HSE06": -1.36, "DD-PBE0": -1.96, "HISS": -1.84, "HSE06, relaxed": -1.37}, {"member": "cell 8, site 138 (Ga2Zn2)", "note": "Its defect led to a lower form of the cell.", "r²SCAN": -1.41, "HSE06": -1.68, "DD-PBE0": -2.26, "HISS": -2.13, "HSE06, relaxed": -1.68}, {"member": "cell 8, site 148 (Ga2Zn)", "r²SCAN": -1.3, "HSE06": -1.58, "DD-PBE0": -2.17, "HISS": -2.06, "HSE06, relaxed": -1.59}], "agreement": {"margin": 0.05, "all methods": {"on_each_member's_sign": {"agree": 16, "disagree": 0}, "on_each_pair's_order": {"agree": 90, "disagree": 5, "too_close_to_tell": 25}}, "HSE06 against r²SCAN": {"on_each_member's_sign": {"agree": 16, "disagree": 0}, "on_each_pair's_order": {"agree": 97, "disagree": 0, "too_close_to_tell": 23}, "mean_difference": -0.252, "mean_absolute_difference_as_percent_of_the_mean_size": 21.3, "mean_absolute_difference_in_changes_between_members_as_percent_of_their_mean_size": 11.7}, "DD-PBE0 against r²SCAN": {"on_each_member's_sign": {"agree": 16, "disagree": 0}, "on_each_pair's_order": {"agree": 97, "disagree": 1, "too_close_to_tell": 22}, "mean_difference": -0.827, "mean_absolute_difference_as_percent_of_the_mean_size": 69.9, "mean_absolute_difference_in_changes_between_members_as_percent_of_their_mean_size": 20.6}, "HISS against r²SCAN": {"on_each_member's_sign": {"agree": 16, "disagree": 0}, "on_each_pair's_order": {"agree": 92, "disagree": 5, "too_close_to_tell": 23}, "mean_difference": -0.698, "mean_absolute_difference_as_percent_of_the_mean_size": 58.9, "mean_absolute_difference_in_changes_between_members_as_percent_of_their_mean_size": 33.4}, "HSE06, relaxed against r²SCAN": {"on_each_member's_sign": {"agree": 16, "disagree": 0}, "on_each_pair's_order": {"agree": 100, "disagree": 0, "too_close_to_tell": 20}, "mean_difference": -0.27, "mean_absolute_difference_as_percent_of_the_mean_size": 22.8, "mean_absolute_difference_in_changes_between_members_as_percent_of_their_mean_size": 9.7}}}, {"quantity": "the level (+1/0) from the conduction edge, in eV", "methods_and_checks": ["Plane-wave PAW DFT in our DFT code, in periodic amorphous cells of about 72 metal atoms that a learned potential quenched and r²SCAN relaxed. r²SCAN found the structures, and the hybrids are single points there. DD-PBE0 has 1/ε∞ of exact exchange, and HISS is a double range-separated hybrid. Each site is an O that was chosen at random, apart from its cell's others. \"HSE06, relaxed\" is no single point, but has each structure converged again in HSE06. At each charge DFT relaxed starting structures about the site. Where a first round of those gave a form of the wanted sort, with an even number of electrons, a learned potential proposed more. The lowest form of that sort was taken, which needn't be the lowest in the cell. Where hops were searched, it then settled, step by step, into any lower minimum that it reaches with its charge kept, either over less than 0.2 eV or, if that minimum is no hop away, by a way no higher than its lowest hop. The film wasn't annealed about it. At −1 it's the ion N³⁻ at the chosen O's site, or within 2.5 Å of it. At 0 that N has one hole, and at +1 it's bonded to a neighbouring O, wherever the two then lie. A lone N with two holes, or one that is bonded to several O, wasn't searched. A single hole counts as trapped if two atoms have at least 0.45 of its spin in r²SCAN, by Hirshfeld's moments. r²SCAN tends to spread a hole, and to distort the film too little about it. It may find none where a hybrid would, and the hybrids' single points may bind one too weakly. That, or a missed form, would make the correlation energy U too low. A formation energy has the Fermi level at the same method's conduction edge, counts N from ½N₂ and O from ½O₂ at rest, and has Kumagai and Oba's correction for a charge's images. A level (q/q′) is the Fermi level at which those charges' lowest forms tie. Unless they say otherwise, levels are counted from the same method's conduction edge in the perfect cell, with its atoms at rest, so a positive one is in the band. The valence edge is that cell's highest filled level, and a level under it means that the holes would rather be in the band. Two charges' forms may lie at different places, and what is calculated from both then includes the energy of that move. A site that has no such form, as one that traps nothing, has no value. At 30 sites of ten such defects in three compositions, r²SCAN's search was repeated with up to twice the starts and other random shakes. Of their 55 forms, 51 kept their energy within 0.05 eV. The other four differed by 0.3 to 0.5 eV (20 to 35% of r²SCAN's mean gap), two each way, so a search can miss a lower form. In cells four times as large, relaxed again in r²SCAN at the lower cutoff and with no new search, 55 formation energies moved by 0.13 eV, and 39 levels by 0.12 (root mean squares; both about 9% of that gap). Those of charged added O, of two holes and of two trapped electrons moved by up to 0.5. At the same structures, 16 r²SCAN levels differed in VASP by 0.04 eV, and 47 formation energies by 0.08 (root mean squares; 3 and 6% of that gap). From each method's conduction edge, 27 two-electron levels of added O, and of N, F or Cl in an O's place, lay on average 0.60 eV higher in r²SCAN than in the RPA with G₀W₀'s edge, and 0.42 higher in HSE06 (20 and 14% of G₀W₀'s gap). DD-PBE0's and HISS's differed from the RPA's by 2 and 4% of it (root mean squares). No energy or level of this defect in an amorphous film was compared with a measurement, so those and their trends with composition are unchecked. In crystals, the enthalpies of making Zn₃N₂, GaN and InN from their metals' oxides and N₂, with O₂ given off, were compared with measured ones, at 298 K and with r²SCAN's harmonic modes. HSE06's were 8% too low (0.39 eV for each N; a root mean square), which misses our bar of 0.2 eV, DD-PBE0's 8%, r²SCAN's 6% and HISS's 3%. HSE06's changes between metals were off by 22% of the measured changes, within our bar of 50%. In crystalline ZnO, the (0/−1) level's depth under the conduction edge was compared with a measured optical threshold. HSE06's was 45% too shallow (0.95 eV), which misses our bar of 0.3 eV, r²SCAN's 72%, DD-PBE0's 30% and HISS's 27%, though a threshold can overstate a level's depth. There HSE06 puts most of the neutral form's hole on N, as is observed. The level's change between oxides is unchecked. HSE06's gap of amorphous InGaZnO₄ is 21% under measured ones, and DD-PBE0's and HISS's are 8 to 9% over."], "members": [{"member": "cell 1, site 114 (Ga3)", "r²SCAN": -1.41, "HSE06": -1.5, "DD-PBE0": -2.16, "HISS": -2.15, "HSE06, relaxed": -1.52}, {"member": "cell 1, site 127 (Ga2Zn)", "r²SCAN": -1.47, "HSE06": -1.66, "DD-PBE0": -2.34, "HISS": -2.4, "HSE06, relaxed": -1.68}, {"member": "cell 2, site 149 (Ga3)", "r²SCAN": -1.17, "HSE06": -1.26, "DD-PBE0": -1.91, "HISS": -1.96, "HSE06, relaxed": -1.27}, {"member": "cell 2, site 156 (Ga3)", "note": "Its charges' forms lie 2.1 Å apart.", "r²SCAN": -1.44, "HSE06": -1.57, "DD-PBE0": -2.19, "HISS": -2.12, "HSE06, relaxed": -1.59}, {"member": "cell 3, site 167 (Ga3)", "r²SCAN": -1.46, "HSE06": -1.48, "DD-PBE0": -2.02, "HISS": -1.9, "HSE06, relaxed": -1.5}, {"member": "cell 3, site 93 (Ga2Zn2)", "r²SCAN": -0.87, "HSE06": -1.01, "DD-PBE0": -1.62, "HISS": -1.62, "HSE06, relaxed": -1.02}, {"member": "cell 4, site 104 (Ga2Zn)", "r²SCAN": -1.82, "HSE06": -1.95, "DD-PBE0": -2.54, "HISS": -2.45, "HSE06, relaxed": -1.96}, {"member": "cell 4, site 161 (Ga2Zn)", "r²SCAN": -0.83, "HSE06": -0.96, "DD-PBE0": -1.6, "HISS": -1.59, "HSE06, relaxed": -1.01}, {"member": "cell 5, site 118 (Ga2Zn2)", "r²SCAN": -1.44, "HSE06": -1.57, "DD-PBE0": -2.19, "HISS": -2.14, "HSE06, relaxed": -1.58}, {"member": "cell 5, site 164 (Ga2Zn)", "r²SCAN": -1.39, "HSE06": -1.5, "DD-PBE0": -2.15, "HISS": -2.19, "HSE06, relaxed": -1.51}, {"member": "cell 6, site 112 (Ga3)", "r²SCAN": -1.18, "HSE06": -1.29, "DD-PBE0": -1.91, "HISS": -1.83, "HSE06, relaxed": -1.3}, {"member": "cell 6, site 79 (Ga3)", "r²SCAN": -1.92, "HSE06": -2.03, "DD-PBE0": -2.65, "HISS": -2.6, "HSE06, relaxed": -2.04}, {"member": "cell 7, site 112 (Ga2Zn)", "r²SCAN": -1.43, "HSE06": -1.53, "DD-PBE0": -2.14, "HISS": -2.03, "HSE06, relaxed": -1.56}, {"member": "cell 7, site 136 (Ga2Zn)", "r²SCAN": -1.21, "HSE06": -1.38, "DD-PBE0": -2.03, "HISS": -1.99, "HSE06, relaxed": -1.39}, {"member": "cell 8, site 138 (Ga2Zn2)", "note": "Its defect led to a lower form of the cell.", "r²SCAN": -1.23, "HSE06": -1.27, "DD-PBE0": -1.88, "HISS": -1.8, "HSE06, relaxed": -1.28}, {"member": "cell 8, site 148 (Ga2Zn)", "r²SCAN": -1.6, "HSE06": -1.75, "DD-PBE0": -2.39, "HISS": -2.42, "HSE06, relaxed": -1.75}], "agreement": {"margin": 0.05, "all methods": {"on_each_member's_sign": {"agree": 16, "disagree": 0}, "on_each_pair's_order": {"agree": 88, "disagree": 5, "too_close_to_tell": 27}}, "HSE06 against r²SCAN": {"on_each_member's_sign": {"agree": 16, "disagree": 0}, "on_each_pair's_order": {"agree": 94, "disagree": 0, "too_close_to_tell": 26}, "mean_difference": -0.115, "mean_absolute_difference_as_percent_of_the_mean_size": 8.4, "mean_absolute_difference_in_changes_between_members_as_percent_of_their_mean_size": 14.7}, "DD-PBE0 against r²SCAN": {"on_each_member's_sign": {"agree": 16, "disagree": 0}, "on_each_pair's_order": {"agree": 92, "disagree": 1, "too_close_to_tell": 27}, "mean_difference": -0.741, "mean_absolute_difference_as_percent_of_the_mean_size": 54.2, "mean_absolute_difference_in_changes_between_members_as_percent_of_their_mean_size": 21.9}, "HISS against r²SCAN": {"on_each_member's_sign": {"agree": 16, "disagree": 0}, "on_each_pair's_order": {"agree": 88, "disagree": 4, "too_close_to_tell": 28}, "mean_difference": -0.708, "mean_absolute_difference_as_percent_of_the_mean_size": 51.8, "mean_absolute_difference_in_changes_between_members_as_percent_of_their_mean_size": 40.5}, "HSE06, relaxed against r²SCAN": {"on_each_member's_sign": {"agree": 16, "disagree": 0}, "on_each_pair's_order": {"agree": 94, "disagree": 0, "too_close_to_tell": 26}, "mean_difference": -0.131, "mean_absolute_difference_as_percent_of_the_mean_size": 9.6, "mean_absolute_difference_in_changes_between_members_as_percent_of_their_mean_size": 15.1}}}, {"quantity": "the level (0/−1) from the conduction edge, in eV", "methods_and_checks": ["Plane-wave PAW DFT in our DFT code, in periodic amorphous cells of about 72 metal atoms that a learned potential quenched and r²SCAN relaxed. r²SCAN found the structures, and the hybrids are single points there. DD-PBE0 has 1/ε∞ of exact exchange, and HISS is a double range-separated hybrid. Each site is an O that was chosen at random, apart from its cell's others. \"HSE06, relaxed\" is no single point, but has each structure converged again in HSE06. At each charge DFT relaxed starting structures about the site. Where a first round of those gave a form of the wanted sort, with an even number of electrons, a learned potential proposed more. The lowest form of that sort was taken, which needn't be the lowest in the cell. Where hops were searched, it then settled, step by step, into any lower minimum that it reaches with its charge kept, either over less than 0.2 eV or, if that minimum is no hop away, by a way no higher than its lowest hop. The film wasn't annealed about it. At −1 it's the ion N³⁻ at the chosen O's site, or within 2.5 Å of it. At 0 that N has one hole, and at +1 it's bonded to a neighbouring O, wherever the two then lie. A lone N with two holes, or one that is bonded to several O, wasn't searched. A single hole counts as trapped if two atoms have at least 0.45 of its spin in r²SCAN, by Hirshfeld's moments. r²SCAN tends to spread a hole, and to distort the film too little about it. It may find none where a hybrid would, and the hybrids' single points may bind one too weakly. That, or a missed form, would make the correlation energy U too low. A formation energy has the Fermi level at the same method's conduction edge, counts N from ½N₂ and O from ½O₂ at rest, and has Kumagai and Oba's correction for a charge's images. A level (q/q′) is the Fermi level at which those charges' lowest forms tie. Unless they say otherwise, levels are counted from the same method's conduction edge in the perfect cell, with its atoms at rest, so a positive one is in the band. The valence edge is that cell's highest filled level, and a level under it means that the holes would rather be in the band. Two charges' forms may lie at different places, and what is calculated from both then includes the energy of that move. A site that has no such form, as one that traps nothing, has no value. At 30 sites of ten such defects in three compositions, r²SCAN's search was repeated with up to twice the starts and other random shakes. Of their 55 forms, 51 kept their energy within 0.05 eV. The other four differed by 0.3 to 0.5 eV (20 to 35% of r²SCAN's mean gap), two each way, so a search can miss a lower form. In cells four times as large, relaxed again in r²SCAN at the lower cutoff and with no new search, 55 formation energies moved by 0.13 eV, and 39 levels by 0.12 (root mean squares; both about 9% of that gap). Those of charged added O, of two holes and of two trapped electrons moved by up to 0.5. At the same structures, 16 r²SCAN levels differed in VASP by 0.04 eV, and 47 formation energies by 0.08 (root mean squares; 3 and 6% of that gap). From each method's conduction edge, 27 two-electron levels of added O, and of N, F or Cl in an O's place, lay on average 0.60 eV higher in r²SCAN than in the RPA with G₀W₀'s edge, and 0.42 higher in HSE06 (20 and 14% of G₀W₀'s gap). DD-PBE0's and HISS's differed from the RPA's by 2 and 4% of it (root mean squares). No energy or level of this defect in an amorphous film was compared with a measurement, so those and their trends with composition are unchecked. In crystals, the enthalpies of making Zn₃N₂, GaN and InN from their metals' oxides and N₂, with O₂ given off, were compared with measured ones, at 298 K and with r²SCAN's harmonic modes. HSE06's were 8% too low (0.39 eV for each N; a root mean square), which misses our bar of 0.2 eV, DD-PBE0's 8%, r²SCAN's 6% and HISS's 3%. HSE06's changes between metals were off by 22% of the measured changes, within our bar of 50%. In crystalline ZnO, the (0/−1) level's depth under the conduction edge was compared with a measured optical threshold. HSE06's was 45% too shallow (0.95 eV), which misses our bar of 0.3 eV, r²SCAN's 72%, DD-PBE0's 30% and HISS's 27%, though a threshold can overstate a level's depth. There HSE06 puts most of the neutral form's hole on N, as is observed. The level's change between oxides is unchecked. HSE06's gap of amorphous InGaZnO₄ is 21% under measured ones, and DD-PBE0's and HISS's are 8 to 9% over."], "members": [{"member": "cell 1, site 114 (Ga3)", "r²SCAN": -1.28, "HSE06": -1.69, "DD-PBE0": -2.23, "HISS": -2.01, "HSE06, relaxed": -1.71}, {"member": "cell 1, site 127 (Ga2Zn)", "r²SCAN": -0.61, "HSE06": -0.99, "DD-PBE0": -1.49, "HISS": -1.19, "HSE06, relaxed": -1.01}, {"member": "cell 2, site 149 (Ga3)", "r²SCAN": -1.29, "HSE06": -1.7, "DD-PBE0": -2.23, "HISS": -2.01, "HSE06, relaxed": -1.72}, {"member": "cell 2, site 156 (Ga3)", "r²SCAN": -1.08, "HSE06": -1.45, "DD-PBE0": -1.96, "HISS": -1.72, "HSE06, relaxed": -1.47}, {"member": "cell 3, site 167 (Ga3)", "r²SCAN": -0.78, "HSE06": -1.11, "DD-PBE0": -1.6, "HISS": -1.32, "HSE06, relaxed": -1.14}, {"member": "cell 3, site 93 (Ga2Zn2)", "r²SCAN": -1.1, "HSE06": -1.48, "DD-PBE0": -1.99, "HISS": -1.74, "HSE06, relaxed": -1.5}, {"member": "cell 4, site 104 (Ga2Zn)", "r²SCAN": -0.4, "HSE06": -0.74, "DD-PBE0": -1.25, "HISS": -1.0, "HSE06, relaxed": -0.76}, {"member": "cell 4, site 161 (Ga2Zn)", "r²SCAN": -0.39, "HSE06": -0.78, "DD-PBE0": -1.32, "HISS": -1.13, "HSE06, relaxed": -0.79}, {"member": "cell 5, site 118 (Ga2Zn2)", "r²SCAN": -1.02, "HSE06": -1.38, "DD-PBE0": -1.9, "HISS": -1.64, "HSE06, relaxed": -1.4}, {"member": "cell 5, site 164 (Ga2Zn)", "r²SCAN": -0.69, "HSE06": -1.06, "DD-PBE0": -1.58, "HISS": -1.35, "HSE06, relaxed": -1.08}, {"member": "cell 6, site 112 (Ga3)", "r²SCAN": -1.38, "HSE06": -1.78, "DD-PBE0": -2.34, "HISS": -2.2, "HSE06, relaxed": -1.8}, {"member": "cell 6, site 79 (Ga3)", "r²SCAN": -1.15, "HSE06": -1.54, "DD-PBE0": -2.08, "HISS": -1.86, "HSE06, relaxed": -1.56}, {"member": "cell 7, site 112 (Ga2Zn)", "r²SCAN": -1.38, "HSE06": -1.74, "DD-PBE0": -2.25, "HISS": -1.99, "HSE06, relaxed": -1.78}, {"member": "cell 7, site 136 (Ga2Zn)", "r²SCAN": -0.93, "HSE06": -1.34, "DD-PBE0": -1.89, "HISS": -1.68, "HSE06, relaxed": -1.36}, {"member": "cell 8, site 138 (Ga2Zn2)", "note": "Its defect led to a lower form of the cell.", "r²SCAN": -1.59, "HSE06": -2.08, "DD-PBE0": -2.65, "HISS": -2.47, "HSE06, relaxed": -2.09}, {"member": "cell 8, site 148 (Ga2Zn)", "r²SCAN": -1.0, "HSE06": -1.41, "DD-PBE0": -1.95, "HISS": -1.71, "HSE06, relaxed": -1.42}], "agreement": {"margin": 0.05, "all methods": {"on_each_member's_sign": {"agree": 16, "disagree": 0}, "on_each_pair's_order": {"agree": 106, "disagree": 0, "too_close_to_tell": 14}}, "HSE06 against r²SCAN": {"on_each_member's_sign": {"agree": 16, "disagree": 0}, "on_each_pair's_order": {"agree": 109, "disagree": 0, "too_close_to_tell": 11}, "mean_difference": -0.388, "mean_absolute_difference_as_percent_of_the_mean_size": 38.6, "mean_absolute_difference_in_changes_between_members_as_percent_of_their_mean_size": 9.6}, "DD-PBE0 against r²SCAN": {"on_each_member's_sign": {"agree": 16, "disagree": 0}, "on_each_pair's_order": {"agree": 108, "disagree": 0, "too_close_to_tell": 12}, "mean_difference": -0.915, "mean_absolute_difference_as_percent_of_the_mean_size": 91.1, "mean_absolute_difference_in_changes_between_members_as_percent_of_their_mean_size": 15.3}, "HISS against r²SCAN": {"on_each_member's_sign": {"agree": 16, "disagree": 0}, "on_each_pair's_order": {"agree": 106, "disagree": 0, "too_close_to_tell": 14}, "mean_difference": -0.684, "mean_absolute_difference_as_percent_of_the_mean_size": 68.1, "mean_absolute_difference_in_changes_between_members_as_percent_of_their_mean_size": 25.2}, "HSE06, relaxed against r²SCAN": {"on_each_member's_sign": {"agree": 16, "disagree": 0}, "on_each_pair's_order": {"agree": 112, "disagree": 0, "too_close_to_tell": 8}, "mean_difference": -0.407, "mean_absolute_difference_as_percent_of_the_mean_size": 40.6, "mean_absolute_difference_in_changes_between_members_as_percent_of_their_mean_size": 8.6}}}, {"quantity": "the level (+1/−1) over the valence edge, in eV", "methods_and_checks": ["Plane-wave PAW DFT in our DFT code, in periodic amorphous cells of about 72 metal atoms that a learned potential quenched and r²SCAN relaxed. r²SCAN found the structures, and the hybrids are single points there. DD-PBE0 has 1/ε∞ of exact exchange, and HISS is a double range-separated hybrid. Each site is an O that was chosen at random, apart from its cell's others. \"HSE06, relaxed\" is no single point, but has each structure converged again in HSE06. At each charge DFT relaxed starting structures about the site. Where a first round of those gave a form of the wanted sort, with an even number of electrons, a learned potential proposed more. The lowest form of that sort was taken, which needn't be the lowest in the cell. Where hops were searched, it then settled, step by step, into any lower minimum that it reaches with its charge kept, either over less than 0.2 eV or, if that minimum is no hop away, by a way no higher than its lowest hop. The film wasn't annealed about it. At −1 it's the ion N³⁻ at the chosen O's site, or within 2.5 Å of it. At 0 that N has one hole, and at +1 it's bonded to a neighbouring O, wherever the two then lie. A lone N with two holes, or one that is bonded to several O, wasn't searched. A single hole counts as trapped if two atoms have at least 0.45 of its spin in r²SCAN, by Hirshfeld's moments. r²SCAN tends to spread a hole, and to distort the film too little about it. It may find none where a hybrid would, and the hybrids' single points may bind one too weakly. That, or a missed form, would make the correlation energy U too low. A formation energy has the Fermi level at the same method's conduction edge, counts N from ½N₂ and O from ½O₂ at rest, and has Kumagai and Oba's correction for a charge's images. A level (q/q′) is the Fermi level at which those charges' lowest forms tie. Unless they say otherwise, levels are counted from the same method's conduction edge in the perfect cell, with its atoms at rest, so a positive one is in the band. The valence edge is that cell's highest filled level, and a level under it means that the holes would rather be in the band. Two charges' forms may lie at different places, and what is calculated from both then includes the energy of that move. A site that has no such form, as one that traps nothing, has no value. At 30 sites of ten such defects in three compositions, r²SCAN's search was repeated with up to twice the starts and other random shakes. Of their 55 forms, 51 kept their energy within 0.05 eV. The other four differed by 0.3 to 0.5 eV (20 to 35% of r²SCAN's mean gap), two each way, so a search can miss a lower form. In cells four times as large, relaxed again in r²SCAN at the lower cutoff and with no new search, 55 formation energies moved by 0.13 eV, and 39 levels by 0.12 (root mean squares; both about 9% of that gap). Those of charged added O, of two holes and of two trapped electrons moved by up to 0.5. At the same structures, 16 r²SCAN levels differed in VASP by 0.04 eV, and 47 formation energies by 0.08 (root mean squares; 3 and 6% of that gap). From each method's conduction edge, 27 two-electron levels of added O, and of N, F or Cl in an O's place, lay on average 0.60 eV higher in r²SCAN than in the RPA with G₀W₀'s edge, and 0.42 higher in HSE06 (20 and 14% of G₀W₀'s gap). DD-PBE0's and HISS's differed from the RPA's by 2 and 4% of it (root mean squares). No energy or level of this defect in an amorphous film was compared with a measurement, so those and their trends with composition are unchecked. In crystals, the enthalpies of making Zn₃N₂, GaN and InN from their metals' oxides and N₂, with O₂ given off, were compared with measured ones, at 298 K and with r²SCAN's harmonic modes. HSE06's were 8% too low (0.39 eV for each N; a root mean square), which misses our bar of 0.2 eV, DD-PBE0's 8%, r²SCAN's 6% and HISS's 3%. HSE06's changes between metals were off by 22% of the measured changes, within our bar of 50%. In crystalline ZnO, the (0/−1) level's depth under the conduction edge was compared with a measured optical threshold. HSE06's was 45% too shallow (0.95 eV), which misses our bar of 0.3 eV, r²SCAN's 72%, DD-PBE0's 30% and HISS's 27%, though a threshold can overstate a level's depth. There HSE06 puts most of the neutral form's hole on N, as is observed. The level's change between oxides is unchecked. HSE06's gap of amorphous InGaZnO₄ is 21% under measured ones, and DD-PBE0's and HISS's are 8 to 9% over."], "members": [{"member": "cell 1, site 114 (Ga3)", "r²SCAN": 0.75, "HSE06": 1.71, "DD-PBE0": 2.46, "HISS": 2.19, "HSE06, relaxed": 1.73}, {"member": "cell 1, site 127 (Ga2Zn)", "r²SCAN": 1.05, "HSE06": 1.98, "DD-PBE0": 2.74, "HISS": 2.47, "HSE06, relaxed": 2.0}, {"member": "cell 2, site 149 (Ga3)", "note": "Its charges' forms lie 2.4 Å apart.", "r²SCAN": 0.32, "HSE06": 1.26, "DD-PBE0": 2.01, "HISS": 1.71, "HSE06, relaxed": 1.29}, {"member": "cell 2, site 156 (Ga3)", "note": "Its charges' forms lie 2.2 Å apart.", "r²SCAN": 0.29, "HSE06": 1.23, "DD-PBE0": 2.01, "HISS": 1.78, "HSE06, relaxed": 1.26}, {"member": "cell 3, site 167 (Ga3)", "r²SCAN": 0.51, "HSE06": 1.54, "DD-PBE0": 2.36, "HISS": 2.19, "HSE06, relaxed": 1.58}, {"member": "cell 3, site 93 (Ga2Zn2)", "r²SCAN": 0.65, "HSE06": 1.59, "DD-PBE0": 2.37, "HISS": 2.12, "HSE06, relaxed": 1.63}, {"member": "cell 4, site 104 (Ga2Zn)", "r²SCAN": 0.82, "HSE06": 1.81, "DD-PBE0": 2.61, "HISS": 2.4, "HSE06, relaxed": 1.87}, {"member": "cell 4, site 161 (Ga2Zn)", "r²SCAN": 1.32, "HSE06": 2.29, "DD-PBE0": 3.04, "HISS": 2.76, "HSE06, relaxed": 2.33}, {"member": "cell 5, site 118 (Ga2Zn2)", "r²SCAN": 0.81, "HSE06": 1.79, "DD-PBE0": 2.58, "HISS": 2.35, "HSE06, relaxed": 1.8}, {"member": "cell 5, site 164 (Ga2Zn)", "r²SCAN": 1.0, "HSE06": 1.99, "DD-PBE0": 2.76, "HISS": 2.47, "HSE06, relaxed": 2.0}, {"member": "cell 6, site 112 (Ga3)", "r²SCAN": 0.76, "HSE06": 1.74, "DD-PBE0": 2.51, "HISS": 2.22, "HSE06, relaxed": 1.76}, {"member": "cell 6, site 79 (Ga3)", "r²SCAN": 0.5, "HSE06": 1.49, "DD-PBE0": 2.27, "HISS": 2.01, "HSE06, relaxed": 1.51}, {"member": "cell 7, site 112 (Ga2Zn)", "r²SCAN": 0.25, "HSE06": 1.26, "DD-PBE0": 2.04, "HISS": 1.78, "HSE06, relaxed": 1.16}, {"member": "cell 7, site 136 (Ga2Zn)", "r²SCAN": 0.58, "HSE06": 1.54, "DD-PBE0": 2.28, "HISS": 1.96, "HSE06, relaxed": 1.46}, {"member": "cell 8, site 138 (Ga2Zn2)", "note": "Its defect led to a lower form of the cell.", "r²SCAN": 0.44, "HSE06": 1.41, "DD-PBE0": 2.17, "HISS": 1.88, "HSE06, relaxed": 1.44}, {"member": "cell 8, site 148 (Ga2Zn)", "r²SCAN": 0.75, "HSE06": 1.73, "DD-PBE0": 2.49, "HISS": 2.19, "HSE06, relaxed": 1.75}], "agreement": {"margin": 0.05, "all methods": {"on_each_member's_sign": {"agree": 16, "disagree": 0}, "on_each_pair's_order": {"agree": 101, "disagree": 3, "too_close_to_tell": 16}}, "HSE06 against r²SCAN": {"on_each_member's_sign": {"agree": 16, "disagree": 0}, "on_each_pair's_order": {"agree": 106, "disagree": 0, "too_close_to_tell": 14}, "mean_difference": 0.973, "mean_absolute_difference_as_percent_of_the_mean_size": 144.1, "mean_absolute_difference_in_changes_between_members_as_percent_of_their_mean_size": 9.2}, "DD-PBE0 against r²SCAN": {"on_each_member's_sign": {"agree": 16, "disagree": 0}, "on_each_pair's_order": {"agree": 107, "disagree": 1, "too_close_to_tell": 12}, "mean_difference": 1.74, "mean_absolute_difference_as_percent_of_the_mean_size": 258.3, "mean_absolute_difference_in_changes_between_members_as_percent_of_their_mean_size": 14.4}, "HISS against r²SCAN": {"on_each_member's_sign": {"agree": 16, "disagree": 0}, "on_each_pair's_order": {"agree": 104, "disagree": 3, "too_close_to_tell": 13}, "mean_difference": 1.48, "mean_absolute_difference_as_percent_of_the_mean_size": 219.3, "mean_absolute_difference_in_changes_between_members_as_percent_of_their_mean_size": 24.3}, "HSE06, relaxed against r²SCAN": {"on_each_member's_sign": {"agree": 16, "disagree": 0}, "on_each_pair's_order": {"agree": 106, "disagree": 1, "too_close_to_tell": 13}, "mean_difference": 0.986, "mean_absolute_difference_as_percent_of_the_mean_size": 146.0, "mean_absolute_difference_in_changes_between_members_as_percent_of_their_mean_size": 14.9}}}, {"quantity": "the level (+1/0) over the valence edge, in eV", "methods_and_checks": ["Plane-wave PAW DFT in our DFT code, in periodic amorphous cells of about 72 metal atoms that a learned potential quenched and r²SCAN relaxed. r²SCAN found the structures, and the hybrids are single points there. DD-PBE0 has 1/ε∞ of exact exchange, and HISS is a double range-separated hybrid. Each site is an O that was chosen at random, apart from its cell's others. \"HSE06, relaxed\" is no single point, but has each structure converged again in HSE06. At each charge DFT relaxed starting structures about the site. Where a first round of those gave a form of the wanted sort, with an even number of electrons, a learned potential proposed more. The lowest form of that sort was taken, which needn't be the lowest in the cell. Where hops were searched, it then settled, step by step, into any lower minimum that it reaches with its charge kept, either over less than 0.2 eV or, if that minimum is no hop away, by a way no higher than its lowest hop. The film wasn't annealed about it. At −1 it's the ion N³⁻ at the chosen O's site, or within 2.5 Å of it. At 0 that N has one hole, and at +1 it's bonded to a neighbouring O, wherever the two then lie. A lone N with two holes, or one that is bonded to several O, wasn't searched. A single hole counts as trapped if two atoms have at least 0.45 of its spin in r²SCAN, by Hirshfeld's moments. r²SCAN tends to spread a hole, and to distort the film too little about it. It may find none where a hybrid would, and the hybrids' single points may bind one too weakly. That, or a missed form, would make the correlation energy U too low. A formation energy has the Fermi level at the same method's conduction edge, counts N from ½N₂ and O from ½O₂ at rest, and has Kumagai and Oba's correction for a charge's images. A level (q/q′) is the Fermi level at which those charges' lowest forms tie. Unless they say otherwise, levels are counted from the same method's conduction edge in the perfect cell, with its atoms at rest, so a positive one is in the band. The valence edge is that cell's highest filled level, and a level under it means that the holes would rather be in the band. Two charges' forms may lie at different places, and what is calculated from both then includes the energy of that move. A site that has no such form, as one that traps nothing, has no value. At 30 sites of ten such defects in three compositions, r²SCAN's search was repeated with up to twice the starts and other random shakes. Of their 55 forms, 51 kept their energy within 0.05 eV. The other four differed by 0.3 to 0.5 eV (20 to 35% of r²SCAN's mean gap), two each way, so a search can miss a lower form. In cells four times as large, relaxed again in r²SCAN at the lower cutoff and with no new search, 55 formation energies moved by 0.13 eV, and 39 levels by 0.12 (root mean squares; both about 9% of that gap). Those of charged added O, of two holes and of two trapped electrons moved by up to 0.5. At the same structures, 16 r²SCAN levels differed in VASP by 0.04 eV, and 47 formation energies by 0.08 (root mean squares; 3 and 6% of that gap). From each method's conduction edge, 27 two-electron levels of added O, and of N, F or Cl in an O's place, lay on average 0.60 eV higher in r²SCAN than in the RPA with G₀W₀'s edge, and 0.42 higher in HSE06 (20 and 14% of G₀W₀'s gap). DD-PBE0's and HISS's differed from the RPA's by 2 and 4% of it (root mean squares). No energy or level of this defect in an amorphous film was compared with a measurement, so those and their trends with composition are unchecked. In crystals, the enthalpies of making Zn₃N₂, GaN and InN from their metals' oxides and N₂, with O₂ given off, were compared with measured ones, at 298 K and with r²SCAN's harmonic modes. HSE06's were 8% too low (0.39 eV for each N; a root mean square), which misses our bar of 0.2 eV, DD-PBE0's 8%, r²SCAN's 6% and HISS's 3%. HSE06's changes between metals were off by 22% of the measured changes, within our bar of 50%. In crystalline ZnO, the (0/−1) level's depth under the conduction edge was compared with a measured optical threshold. HSE06's was 45% too shallow (0.95 eV), which misses our bar of 0.3 eV, r²SCAN's 72%, DD-PBE0's 30% and HISS's 27%, though a threshold can overstate a level's depth. There HSE06 puts most of the neutral form's hole on N, as is observed. The level's change between oxides is unchecked. HSE06's gap of amorphous InGaZnO₄ is 21% under measured ones, and DD-PBE0's and HISS's are 8 to 9% over."], "members": [{"member": "cell 1, site 114 (Ga3)", "r²SCAN": 0.68, "HSE06": 1.8, "DD-PBE0": 2.5, "HISS": 2.12, "HSE06, relaxed": 1.83}, {"member": "cell 1, site 127 (Ga2Zn)", "r²SCAN": 0.62, "HSE06": 1.65, "DD-PBE0": 2.32, "HISS": 1.87, "HSE06, relaxed": 1.67}, {"member": "cell 2, site 149 (Ga3)", "r²SCAN": 0.38, "HSE06": 1.48, "DD-PBE0": 2.18, "HISS": 1.74, "HSE06, relaxed": 1.51}, {"member": "cell 2, site 156 (Ga3)", "note": "Its charges' forms lie 2.1 Å apart.", "r²SCAN": 0.1, "HSE06": 1.17, "DD-PBE0": 1.89, "HISS": 1.58, "HSE06, relaxed": 1.2}, {"member": "cell 3, site 167 (Ga3)", "r²SCAN": 0.18, "HSE06": 1.35, "DD-PBE0": 2.15, "HISS": 1.91, "HSE06, relaxed": 1.4}, {"member": "cell 3, site 93 (Ga2Zn2)", "r²SCAN": 0.77, "HSE06": 1.83, "DD-PBE0": 2.55, "HISS": 2.18, "HSE06, relaxed": 1.87}, {"member": "cell 4, site 104 (Ga2Zn)", "r²SCAN": 0.11, "HSE06": 1.2, "DD-PBE0": 1.96, "HISS": 1.67, "HSE06, relaxed": 1.27}, {"member": "cell 4, site 161 (Ga2Zn)", "r²SCAN": 1.1, "HSE06": 2.2, "DD-PBE0": 2.91, "HISS": 2.53, "HSE06, relaxed": 2.22}, {"member": "cell 5, site 118 (Ga2Zn2)", "r²SCAN": 0.6, "HSE06": 1.7, "DD-PBE0": 2.43, "HISS": 2.1, "HSE06, relaxed": 1.71}, {"member": "cell 5, site 164 (Ga2Zn)", "r²SCAN": 0.65, "HSE06": 1.77, "DD-PBE0": 2.47, "HISS": 2.05, "HSE06, relaxed": 1.78}, {"member": "cell 6, site 112 (Ga3)", "r²SCAN": 0.85, "HSE06": 1.99, "DD-PBE0": 2.72, "HISS": 2.41, "HSE06, relaxed": 2.01}, {"member": "cell 6, site 79 (Ga3)", "r²SCAN": 0.12, "HSE06": 1.25, "DD-PBE0": 1.98, "HISS": 1.64, "HSE06, relaxed": 1.27}, {"member": "cell 7, site 112 (Ga2Zn)", "r²SCAN": 0.22, "HSE06": 1.36, "DD-PBE0": 2.1, "HISS": 1.77, "HSE06, relaxed": 1.27}, {"member": "cell 7, site 136 (Ga2Zn)", "r²SCAN": 0.44, "HSE06": 1.52, "DD-PBE0": 2.2, "HISS": 1.8, "HSE06, relaxed": 1.44}, {"member": "cell 8, site 138 (Ga2Zn2)", "note": "Its defect led to a lower form of the cell.", "r²SCAN": 0.62, "HSE06": 1.82, "DD-PBE0": 2.55, "HISS": 2.21, "HSE06, relaxed": 1.84}, {"member": "cell 8, site 148 (Ga2Zn)", "r²SCAN": 0.46, "HSE06": 1.56, "DD-PBE0": 2.27, "HISS": 1.83, "HSE06, relaxed": 1.58}], "agreement": {"margin": 0.05, "all methods": {"on_each_member's_sign": {"agree": 16, "disagree": 0}, "on_each_pair's_order": {"agree": 94, "disagree": 5, "too_close_to_tell": 21}}, "HSE06 against r²SCAN": {"on_each_member's_sign": {"agree": 16, "disagree": 0}, "on_each_pair's_order": {"agree": 104, "disagree": 0, "too_close_to_tell": 16}, "mean_difference": 1.11, "mean_absolute_difference_as_percent_of_the_mean_size": 224.7, "mean_absolute_difference_in_changes_between_members_as_percent_of_their_mean_size": 13.9}, "DD-PBE0 against r²SCAN": {"on_each_member's_sign": {"agree": 16, "disagree": 0}, "on_each_pair's_order": {"agree": 101, "disagree": 0, "too_close_to_tell": 19}, "mean_difference": 1.83, "mean_absolute_difference_as_percent_of_the_mean_size": 370.6, "mean_absolute_difference_in_changes_between_members_as_percent_of_their_mean_size": 21.3}, "HISS against r²SCAN": {"on_each_member's_sign": {"agree": 16, "disagree": 0}, "on_each_pair's_order": {"agree": 98, "disagree": 4, "too_close_to_tell": 18}, "mean_difference": 1.47, "mean_absolute_difference_as_percent_of_the_mean_size": 297.6, "mean_absolute_difference_in_changes_between_members_as_percent_of_their_mean_size": 38.8}, "HSE06, relaxed against r²SCAN": {"on_each_member's_sign": {"agree": 16, "disagree": 0}, "on_each_pair's_order": {"agree": 101, "disagree": 1, "too_close_to_tell": 18}, "mean_difference": 1.12, "mean_absolute_difference_as_percent_of_the_mean_size": 227.5, "mean_absolute_difference_in_changes_between_members_as_percent_of_their_mean_size": 19.1}}}, {"quantity": "the level (0/−1) over the valence edge, in eV", "methods_and_checks": ["Plane-wave PAW DFT in our DFT code, in periodic amorphous cells of about 72 metal atoms that a learned potential quenched and r²SCAN relaxed. r²SCAN found the structures, and the hybrids are single points there. DD-PBE0 has 1/ε∞ of exact exchange, and HISS is a double range-separated hybrid. Each site is an O that was chosen at random, apart from its cell's others. \"HSE06, relaxed\" is no single point, but has each structure converged again in HSE06. At each charge DFT relaxed starting structures about the site. Where a first round of those gave a form of the wanted sort, with an even number of electrons, a learned potential proposed more. The lowest form of that sort was taken, which needn't be the lowest in the cell. Where hops were searched, it then settled, step by step, into any lower minimum that it reaches with its charge kept, either over less than 0.2 eV or, if that minimum is no hop away, by a way no higher than its lowest hop. The film wasn't annealed about it. At −1 it's the ion N³⁻ at the chosen O's site, or within 2.5 Å of it. At 0 that N has one hole, and at +1 it's bonded to a neighbouring O, wherever the two then lie. A lone N with two holes, or one that is bonded to several O, wasn't searched. A single hole counts as trapped if two atoms have at least 0.45 of its spin in r²SCAN, by Hirshfeld's moments. r²SCAN tends to spread a hole, and to distort the film too little about it. It may find none where a hybrid would, and the hybrids' single points may bind one too weakly. That, or a missed form, would make the correlation energy U too low. A formation energy has the Fermi level at the same method's conduction edge, counts N from ½N₂ and O from ½O₂ at rest, and has Kumagai and Oba's correction for a charge's images. A level (q/q′) is the Fermi level at which those charges' lowest forms tie. Unless they say otherwise, levels are counted from the same method's conduction edge in the perfect cell, with its atoms at rest, so a positive one is in the band. The valence edge is that cell's highest filled level, and a level under it means that the holes would rather be in the band. Two charges' forms may lie at different places, and what is calculated from both then includes the energy of that move. A site that has no such form, as one that traps nothing, has no value. At 30 sites of ten such defects in three compositions, r²SCAN's search was repeated with up to twice the starts and other random shakes. Of their 55 forms, 51 kept their energy within 0.05 eV. The other four differed by 0.3 to 0.5 eV (20 to 35% of r²SCAN's mean gap), two each way, so a search can miss a lower form. In cells four times as large, relaxed again in r²SCAN at the lower cutoff and with no new search, 55 formation energies moved by 0.13 eV, and 39 levels by 0.12 (root mean squares; both about 9% of that gap). Those of charged added O, of two holes and of two trapped electrons moved by up to 0.5. At the same structures, 16 r²SCAN levels differed in VASP by 0.04 eV, and 47 formation energies by 0.08 (root mean squares; 3 and 6% of that gap). From each method's conduction edge, 27 two-electron levels of added O, and of N, F or Cl in an O's place, lay on average 0.60 eV higher in r²SCAN than in the RPA with G₀W₀'s edge, and 0.42 higher in HSE06 (20 and 14% of G₀W₀'s gap). DD-PBE0's and HISS's differed from the RPA's by 2 and 4% of it (root mean squares). No energy or level of this defect in an amorphous film was compared with a measurement, so those and their trends with composition are unchecked. In crystals, the enthalpies of making Zn₃N₂, GaN and InN from their metals' oxides and N₂, with O₂ given off, were compared with measured ones, at 298 K and with r²SCAN's harmonic modes. HSE06's were 8% too low (0.39 eV for each N; a root mean square), which misses our bar of 0.2 eV, DD-PBE0's 8%, r²SCAN's 6% and HISS's 3%. HSE06's changes between metals were off by 22% of the measured changes, within our bar of 50%. In crystalline ZnO, the (0/−1) level's depth under the conduction edge was compared with a measured optical threshold. HSE06's was 45% too shallow (0.95 eV), which misses our bar of 0.3 eV, r²SCAN's 72%, DD-PBE0's 30% and HISS's 27%, though a threshold can overstate a level's depth. There HSE06 puts most of the neutral form's hole on N, as is observed. The level's change between oxides is unchecked. HSE06's gap of amorphous InGaZnO₄ is 21% under measured ones, and DD-PBE0's and HISS's are 8 to 9% over."], "members": [{"member": "cell 1, site 114 (Ga3)", "r²SCAN": 0.81, "HSE06": 1.62, "DD-PBE0": 2.42, "HISS": 2.25, "HSE06, relaxed": 1.64}, {"member": "cell 1, site 127 (Ga2Zn)", "r²SCAN": 1.48, "HSE06": 2.32, "DD-PBE0": 3.17, "HISS": 3.07, "HSE06, relaxed": 2.33}, {"member": "cell 2, site 149 (Ga3)", "r²SCAN": 0.26, "HSE06": 1.04, "DD-PBE0": 1.85, "HISS": 1.69, "HSE06, relaxed": 1.07}, {"member": "cell 2, site 156 (Ga3)", "r²SCAN": 0.47, "HSE06": 1.29, "DD-PBE0": 2.12, "HISS": 1.98, "HSE06, relaxed": 1.32}, {"member": "cell 3, site 167 (Ga3)", "r²SCAN": 0.85, "HSE06": 1.72, "DD-PBE0": 2.58, "HISS": 2.48, "HSE06, relaxed": 1.76}, {"member": "cell 3, site 93 (Ga2Zn2)", "r²SCAN": 0.53, "HSE06": 1.35, "DD-PBE0": 2.19, "HISS": 2.06, "HSE06, relaxed": 1.39}, {"member": "cell 4, site 104 (Ga2Zn)", "r²SCAN": 1.54, "HSE06": 2.42, "DD-PBE0": 3.26, "HISS": 3.12, "HSE06, relaxed": 2.47}, {"member": "cell 4, site 161 (Ga2Zn)", "r²SCAN": 1.54, "HSE06": 2.38, "DD-PBE0": 3.18, "HISS": 2.99, "HSE06, relaxed": 2.44}, {"member": "cell 5, site 118 (Ga2Zn2)", "r²SCAN": 1.02, "HSE06": 1.89, "DD-PBE0": 2.72, "HISS": 2.6, "HSE06, relaxed": 1.89}, {"member": "cell 5, site 164 (Ga2Zn)", "r²SCAN": 1.35, "HSE06": 2.21, "DD-PBE0": 3.04, "HISS": 2.89, "HSE06, relaxed": 2.21}, {"member": "cell 6, site 112 (Ga3)", "r²SCAN": 0.66, "HSE06": 1.5, "DD-PBE0": 2.29, "HISS": 2.04, "HSE06, relaxed": 1.51}, {"member": "cell 6, site 79 (Ga3)", "r²SCAN": 0.89, "HSE06": 1.73, "DD-PBE0": 2.55, "HISS": 2.38, "HSE06, relaxed": 1.74}, {"member": "cell 7, site 112 (Ga2Zn)", "r²SCAN": 0.28, "HSE06": 1.15, "DD-PBE0": 1.98, "HISS": 1.8, "HSE06, relaxed": 1.05}, {"member": "cell 7, site 136 (Ga2Zn)", "r²SCAN": 0.73, "HSE06": 1.55, "DD-PBE0": 2.35, "HISS": 2.11, "HSE06, relaxed": 1.47}, {"member": "cell 8, site 138 (Ga2Zn2)", "note": "Its defect led to a lower form of the cell.", "r²SCAN": 0.27, "HSE06": 1.01, "DD-PBE0": 1.78, "HISS": 1.54, "HSE06, relaxed": 1.03}, {"member": "cell 8, site 148 (Ga2Zn)", "r²SCAN": 1.05, "HSE06": 1.9, "DD-PBE0": 2.7, "HISS": 2.54, "HSE06, relaxed": 1.91}], "agreement": {"margin": 0.05, "all methods": {"on_each_member's_sign": {"agree": 16, "disagree": 0}, "on_each_pair's_order": {"agree": 108, "disagree": 1, "too_close_to_tell": 11}}, "HSE06 against r²SCAN": {"on_each_member's_sign": {"agree": 16, "disagree": 0}, "on_each_pair's_order": {"agree": 112, "disagree": 0, "too_close_to_tell": 8}, "mean_difference": 0.834, "mean_absolute_difference_as_percent_of_the_mean_size": 97.2, "mean_absolute_difference_in_changes_between_members_as_percent_of_their_mean_size": 7.7}, "DD-PBE0 against r²SCAN": {"on_each_member's_sign": {"agree": 16, "disagree": 0}, "on_each_pair's_order": {"agree": 112, "disagree": 0, "too_close_to_tell": 8}, "mean_difference": 1.65, "mean_absolute_difference_as_percent_of_the_mean_size": 192.6, "mean_absolute_difference_in_changes_between_members_as_percent_of_their_mean_size": 11.8}, "HISS against r²SCAN": {"on_each_member's_sign": {"agree": 16, "disagree": 0}, "on_each_pair's_order": {"agree": 109, "disagree": 1, "too_close_to_tell": 10}, "mean_difference": 1.49, "mean_absolute_difference_as_percent_of_the_mean_size": 173.4, "mean_absolute_difference_in_changes_between_members_as_percent_of_their_mean_size": 20.5}, "HSE06, relaxed against r²SCAN": {"on_each_member's_sign": {"agree": 16, "disagree": 0}, "on_each_pair's_order": {"agree": 112, "disagree": 0, "too_close_to_tell": 8}, "mean_difference": 0.844, "mean_absolute_difference_as_percent_of_the_mean_size": 98.3, "mean_absolute_difference_in_changes_between_members_as_percent_of_their_mean_size": 11.2}}}, {"quantity": "the correlation energy U, which is the second electron's level less the first's, in eV", "methods_and_checks": ["Plane-wave PAW DFT in our DFT code, in periodic amorphous cells of about 72 metal atoms that a learned potential quenched and r²SCAN relaxed. r²SCAN found the structures, and the hybrids are single points there. DD-PBE0 has 1/ε∞ of exact exchange, and HISS is a double range-separated hybrid. Each site is an O that was chosen at random, apart from its cell's others. \"HSE06, relaxed\" is no single point, but has each structure converged again in HSE06. At each charge DFT relaxed starting structures about the site. Where a first round of those gave a form of the wanted sort, with an even number of electrons, a learned potential proposed more. The lowest form of that sort was taken, which needn't be the lowest in the cell. Where hops were searched, it then settled, step by step, into any lower minimum that it reaches with its charge kept, either over less than 0.2 eV or, if that minimum is no hop away, by a way no higher than its lowest hop. The film wasn't annealed about it. At −1 it's the ion N³⁻ at the chosen O's site, or within 2.5 Å of it. At 0 that N has one hole, and at +1 it's bonded to a neighbouring O, wherever the two then lie. A lone N with two holes, or one that is bonded to several O, wasn't searched. A single hole counts as trapped if two atoms have at least 0.45 of its spin in r²SCAN, by Hirshfeld's moments. r²SCAN tends to spread a hole, and to distort the film too little about it. It may find none where a hybrid would, and the hybrids' single points may bind one too weakly. That, or a missed form, would make the correlation energy U too low. A formation energy has the Fermi level at the same method's conduction edge, counts N from ½N₂ and O from ½O₂ at rest, and has Kumagai and Oba's correction for a charge's images. A level (q/q′) is the Fermi level at which those charges' lowest forms tie. Unless they say otherwise, levels are counted from the same method's conduction edge in the perfect cell, with its atoms at rest, so a positive one is in the band. The valence edge is that cell's highest filled level, and a level under it means that the holes would rather be in the band. Two charges' forms may lie at different places, and what is calculated from both then includes the energy of that move. A site that has no such form, as one that traps nothing, has no value. At 30 sites of ten such defects in three compositions, r²SCAN's search was repeated with up to twice the starts and other random shakes. Of their 55 forms, 51 kept their energy within 0.05 eV. The other four differed by 0.3 to 0.5 eV (20 to 35% of r²SCAN's mean gap), two each way, so a search can miss a lower form. In cells four times as large, relaxed again in r²SCAN at the lower cutoff and with no new search, 55 formation energies moved by 0.13 eV, and 39 levels by 0.12 (root mean squares; both about 9% of that gap). Those of charged added O, of two holes and of two trapped electrons moved by up to 0.5. At the same structures, 16 r²SCAN levels differed in VASP by 0.04 eV, and 47 formation energies by 0.08 (root mean squares; 3 and 6% of that gap). From each method's conduction edge, 27 two-electron levels of added O, and of N, F or Cl in an O's place, lay on average 0.60 eV higher in r²SCAN than in the RPA with G₀W₀'s edge, and 0.42 higher in HSE06 (20 and 14% of G₀W₀'s gap). DD-PBE0's and HISS's differed from the RPA's by 2 and 4% of it (root mean squares). No energy or level of this defect in an amorphous film was compared with a measurement, so those and their trends with composition are unchecked. In crystals, the enthalpies of making Zn₃N₂, GaN and InN from their metals' oxides and N₂, with O₂ given off, were compared with measured ones, at 298 K and with r²SCAN's harmonic modes. HSE06's were 8% too low (0.39 eV for each N; a root mean square), which misses our bar of 0.2 eV, DD-PBE0's 8%, r²SCAN's 6% and HISS's 3%. HSE06's changes between metals were off by 22% of the measured changes, within our bar of 50%. In crystalline ZnO, the (0/−1) level's depth under the conduction edge was compared with a measured optical threshold. HSE06's was 45% too shallow (0.95 eV), which misses our bar of 0.3 eV, r²SCAN's 72%, DD-PBE0's 30% and HISS's 27%, though a threshold can overstate a level's depth. There HSE06 puts most of the neutral form's hole on N, as is observed. The level's change between oxides is unchecked. HSE06's gap of amorphous InGaZnO₄ is 21% under measured ones, and DD-PBE0's and HISS's are 8 to 9% over."], "members": [{"member": "cell 1, site 114 (Ga3)", "r²SCAN": 0.13, "HSE06": -0.18, "DD-PBE0": -0.08, "HISS": 0.13, "HSE06, relaxed": -0.19}, {"member": "cell 1, site 127 (Ga2Zn)", "r²SCAN": 0.87, "HSE06": 0.67, "DD-PBE0": 0.85, "HISS": 1.2, "HSE06, relaxed": 0.67}, {"member": "cell 2, site 149 (Ga3)", "note": "Its charges' forms lie up to 2.4 Å apart.", "r²SCAN": -0.12, "HSE06": -0.44, "DD-PBE0": -0.32, "HISS": -0.05, "HSE06, relaxed": -0.45}, {"member": "cell 2, site 156 (Ga3)", "note": "Its charges' forms lie up to 2.2 Å apart.", "r²SCAN": 0.37, "HSE06": 0.12, "DD-PBE0": 0.23, "HISS": 0.4, "HSE06, relaxed": 0.11}, {"member": "cell 3, site 167 (Ga3)", "r²SCAN": 0.67, "HSE06": 0.37, "DD-PBE0": 0.42, "HISS": 0.58, "HSE06, relaxed": 0.36}, {"member": "cell 3, site 93 (Ga2Zn2)", "r²SCAN": -0.23, "HSE06": -0.47, "DD-PBE0": -0.37, "HISS": -0.12, "HSE06, relaxed": -0.48}, {"member": "cell 4, site 104 (Ga2Zn)", "r²SCAN": 1.43, "HSE06": 1.21, "DD-PBE0": 1.3, "HISS": 1.46, "HSE06, relaxed": 1.2}, {"member": "cell 4, site 161 (Ga2Zn)", "r²SCAN": 0.44, "HSE06": 0.18, "DD-PBE0": 0.27, "HISS": 0.46, "HSE06, relaxed": 0.22}, {"member": "cell 5, site 118 (Ga2Zn2)", "r²SCAN": 0.42, "HSE06": 0.19, "DD-PBE0": 0.29, "HISS": 0.5, "HSE06, relaxed": 0.18}, {"member": "cell 5, site 164 (Ga2Zn)", "r²SCAN": 0.7, "HSE06": 0.45, "DD-PBE0": 0.57, "HISS": 0.84, "HSE06, relaxed": 0.43}, {"member": "cell 6, site 112 (Ga3)", "r²SCAN": -0.19, "HSE06": -0.49, "DD-PBE0": -0.43, "HISS": -0.37, "HSE06, relaxed": -0.5}, {"member": "cell 6, site 79 (Ga3)", "r²SCAN": 0.77, "HSE06": 0.49, "DD-PBE0": 0.57, "HISS": 0.74, "HSE06, relaxed": 0.47}, {"member": "cell 7, site 112 (Ga2Zn)", "r²SCAN": 0.05, "HSE06": -0.21, "DD-PBE0": -0.11, "HISS": 0.03, "HSE06, relaxed": -0.21}, {"member": "cell 7, site 136 (Ga2Zn)", "r²SCAN": 0.29, "HSE06": 0.04, "DD-PBE0": 0.14, "HISS": 0.31, "HSE06, relaxed": 0.03}, {"member": "cell 8, site 138 (Ga2Zn2)", "note": "Its defect led to a lower form of the cell.", "r²SCAN": -0.36, "HSE06": -0.81, "DD-PBE0": -0.77, "HISS": -0.67, "HSE06, relaxed": -0.81}, {"member": "cell 8, site 148 (Ga2Zn)", "r²SCAN": 0.59, "HSE06": 0.34, "DD-PBE0": 0.44, "HISS": 0.71, "HSE06, relaxed": 0.33}], "agreement": {"margin": 0.05, "all methods": {"on_each_member's_sign": {"agree": 12, "disagree": 1, "too_close_to_tell": 3}, "on_each_pair's_order": {"agree": 109, "disagree": 2, "too_close_to_tell": 9}}, "HSE06 against r²SCAN": {"on_each_member's_sign": {"agree": 13, "disagree": 1, "too_close_to_tell": 2}, "on_each_pair's_order": {"agree": 111, "disagree": 0, "too_close_to_tell": 9}, "mean_difference": -0.273, "mean_absolute_difference_as_percent_of_the_mean_size": 57.3, "mean_absolute_difference_in_changes_between_members_as_percent_of_their_mean_size": 10.6}, "DD-PBE0 against r²SCAN": {"on_each_member's_sign": {"agree": 14, "disagree": 1, "too_close_to_tell": 1}, "on_each_pair's_order": {"agree": 111, "disagree": 0, "too_close_to_tell": 9}, "mean_difference": -0.177, "mean_absolute_difference_as_percent_of_the_mean_size": 37.1, "mean_absolute_difference_in_changes_between_members_as_percent_of_their_mean_size": 15.3}, "HISS against r²SCAN": {"on_each_member's_sign": {"agree": 14, "disagree": 0, "too_close_to_tell": 2}, "on_each_pair's_order": {"agree": 113, "disagree": 2, "too_close_to_tell": 5}, "mean_difference": 0.02, "mean_absolute_difference_as_percent_of_the_mean_size": 20.7, "mean_absolute_difference_in_changes_between_members_as_percent_of_their_mean_size": 27.8}, "HSE06, relaxed against r²SCAN": {"on_each_member's_sign": {"agree": 13, "disagree": 1, "too_close_to_tell": 2}, "on_each_pair's_order": {"agree": 111, "disagree": 0, "too_close_to_tell": 9}, "mean_difference": -0.279, "mean_absolute_difference_as_percent_of_the_mean_size": 58.6, "mean_absolute_difference_in_changes_between_members_as_percent_of_their_mean_size": 11.2}}}, {"quantity": "the formation energy at charge +1, in eV", "methods_and_checks": ["Plane-wave PAW DFT in our DFT code, in periodic amorphous cells of about 72 metal atoms that a learned potential quenched and r²SCAN relaxed. r²SCAN found the structures, and the hybrids are single points there. DD-PBE0 has 1/ε∞ of exact exchange, and HISS is a double range-separated hybrid. Each site is an O that was chosen at random, apart from its cell's others. \"HSE06, relaxed\" is no single point, but has each structure converged again in HSE06. At each charge DFT relaxed starting structures about the site. Where a first round of those gave a form of the wanted sort, with an even number of electrons, a learned potential proposed more. The lowest form of that sort was taken, which needn't be the lowest in the cell. Where hops were searched, it then settled, step by step, into any lower minimum that it reaches with its charge kept, either over less than 0.2 eV or, if that minimum is no hop away, by a way no higher than its lowest hop. The film wasn't annealed about it. At −1 it's the ion N³⁻ at the chosen O's site, or within 2.5 Å of it. At 0 that N has one hole, and at +1 it's bonded to a neighbouring O, wherever the two then lie. A lone N with two holes, or one that is bonded to several O, wasn't searched. A single hole counts as trapped if two atoms have at least 0.45 of its spin in r²SCAN, by Hirshfeld's moments. r²SCAN tends to spread a hole, and to distort the film too little about it. It may find none where a hybrid would, and the hybrids' single points may bind one too weakly. That, or a missed form, would make the correlation energy U too low. A formation energy has the Fermi level at the same method's conduction edge, counts N from ½N₂ and O from ½O₂ at rest, and has Kumagai and Oba's correction for a charge's images. A level (q/q′) is the Fermi level at which those charges' lowest forms tie. Unless they say otherwise, levels are counted from the same method's conduction edge in the perfect cell, with its atoms at rest, so a positive one is in the band. The valence edge is that cell's highest filled level, and a level under it means that the holes would rather be in the band. Two charges' forms may lie at different places, and what is calculated from both then includes the energy of that move. A site that has no such form, as one that traps nothing, has no value. At 30 sites of ten such defects in three compositions, r²SCAN's search was repeated with up to twice the starts and other random shakes. Of their 55 forms, 51 kept their energy within 0.05 eV. The other four differed by 0.3 to 0.5 eV (20 to 35% of r²SCAN's mean gap), two each way, so a search can miss a lower form. In cells four times as large, relaxed again in r²SCAN at the lower cutoff and with no new search, 55 formation energies moved by 0.13 eV, and 39 levels by 0.12 (root mean squares; both about 9% of that gap). Those of charged added O, of two holes and of two trapped electrons moved by up to 0.5. At the same structures, 16 r²SCAN levels differed in VASP by 0.04 eV, and 47 formation energies by 0.08 (root mean squares; 3 and 6% of that gap). From each method's conduction edge, 27 two-electron levels of added O, and of N, F or Cl in an O's place, lay on average 0.60 eV higher in r²SCAN than in the RPA with G₀W₀'s edge, and 0.42 higher in HSE06 (20 and 14% of G₀W₀'s gap). DD-PBE0's and HISS's differed from the RPA's by 2 and 4% of it (root mean squares). No energy or level of this defect in an amorphous film was compared with a measurement, so those and their trends with composition are unchecked. In crystals, the enthalpies of making Zn₃N₂, GaN and InN from their metals' oxides and N₂, with O₂ given off, were compared with measured ones, at 298 K and with r²SCAN's harmonic modes. HSE06's were 8% too low (0.39 eV for each N; a root mean square), which misses our bar of 0.2 eV, DD-PBE0's 8%, r²SCAN's 6% and HISS's 3%. HSE06's changes between metals were off by 22% of the measured changes, within our bar of 50%. In crystalline ZnO, the (0/−1) level's depth under the conduction edge was compared with a measured optical threshold. HSE06's was 45% too shallow (0.95 eV), which misses our bar of 0.3 eV, r²SCAN's 72%, DD-PBE0's 30% and HISS's 27%, though a threshold can overstate a level's depth. There HSE06 puts most of the neutral form's hole on N, as is observed. The level's change between oxides is unchecked. HSE06's gap of amorphous InGaZnO₄ is 21% under measured ones, and DD-PBE0's and HISS's are 8 to 9% over."], "members": [{"member": "cell 1, site 114 (Ga3)", "r²SCAN": 5.92, "HSE06": 6.12, "DD-PBE0": 6.79, "HISS": 6.84, "HSE06, relaxed": 6.13}, {"member": "cell 1, site 127 (Ga2Zn)", "r²SCAN": 5.85, "HSE06": 6.16, "DD-PBE0": 6.86, "HISS": 6.99, "HSE06, relaxed": 6.18}, {"member": "cell 2, site 149 (Ga3)", "r²SCAN": 5.74, "HSE06": 5.94, "DD-PBE0": 6.59, "HISS": 6.72, "HSE06, relaxed": 5.94}, {"member": "cell 2, site 156 (Ga3)", "r²SCAN": 5.97, "HSE06": 6.19, "DD-PBE0": 6.82, "HISS": 6.84, "HSE06, relaxed": 6.2}, {"member": "cell 3, site 167 (Ga3)", "r²SCAN": 5.93, "HSE06": 6.04, "DD-PBE0": 6.59, "HISS": 6.51, "HSE06, relaxed": 6.05}, {"member": "cell 3, site 93 (Ga2Zn2)", "r²SCAN": 5.48, "HSE06": 5.72, "DD-PBE0": 6.34, "HISS": 6.37, "HSE06, relaxed": 5.72}, {"member": "cell 4, site 104 (Ga2Zn)", "r²SCAN": 6.28, "HSE06": 6.53, "DD-PBE0": 7.14, "HISS": 7.11, "HSE06, relaxed": 6.53}, {"member": "cell 4, site 161 (Ga2Zn)", "r²SCAN": 5.07, "HSE06": 5.29, "DD-PBE0": 5.93, "HISS": 5.98, "HSE06, relaxed": 5.32}, {"member": "cell 5, site 118 (Ga2Zn2)", "r²SCAN": 6.18, "HSE06": 6.39, "DD-PBE0": 7.03, "HISS": 7.04, "HSE06, relaxed": 6.4}, {"member": "cell 5, site 164 (Ga2Zn)", "r²SCAN": 5.88, "HSE06": 6.1, "DD-PBE0": 6.77, "HISS": 6.87, "HSE06, relaxed": 6.11}, {"member": "cell 6, site 112 (Ga3)", "r²SCAN": 5.51, "HSE06": 5.73, "DD-PBE0": 6.37, "HISS": 6.38, "HSE06, relaxed": 5.73}, {"member": "cell 6, site 79 (Ga3)", "r²SCAN": 6.16, "HSE06": 6.38, "DD-PBE0": 7.01, "HISS": 7.02, "HSE06, relaxed": 6.38}, {"member": "cell 7, site 112 (Ga2Zn)", "r²SCAN": 6.17, "HSE06": 6.37, "DD-PBE0": 6.97, "HISS": 6.92, "HSE06, relaxed": 6.43}, {"member": "cell 7, site 136 (Ga2Zn)", "r²SCAN": 5.49, "HSE06": 5.71, "DD-PBE0": 6.34, "HISS": 6.32, "HSE06, relaxed": 5.75}, {"member": "cell 8, site 138 (Ga2Zn2)", "note": "Its defect led to a lower form of the cell.", "r²SCAN": 5.89, "HSE06": 6.11, "DD-PBE0": 6.78, "HISS": 6.8, "HSE06, relaxed": 6.11}, {"member": "cell 8, site 148 (Ga2Zn)", "r²SCAN": 6.28, "HSE06": 6.59, "DD-PBE0": 7.29, "HISS": 7.46, "HSE06, relaxed": 6.59}], "agreement": {"margin": 0.05, "all methods": {"on_each_member's_sign": {"agree": 16, "disagree": 0}, "on_each_pair's_order": {"agree": 93, "disagree": 5, "too_close_to_tell": 22}}, "HSE06 against r²SCAN": {"on_each_member's_sign": {"agree": 16, "disagree": 0}, "on_each_pair's_order": {"agree": 100, "disagree": 1, "too_close_to_tell": 19}, "mean_difference": 0.223, "mean_absolute_difference_as_percent_of_the_mean_size": 3.8, "mean_absolute_difference_in_changes_between_members_as_percent_of_their_mean_size": 11.8}, "DD-PBE0 against r²SCAN": {"on_each_member's_sign": {"agree": 16, "disagree": 0}, "on_each_pair's_order": {"agree": 97, "disagree": 2, "too_close_to_tell": 21}, "mean_difference": 0.864, "mean_absolute_difference_as_percent_of_the_mean_size": 14.7, "mean_absolute_difference_in_changes_between_members_as_percent_of_their_mean_size": 19.7}, "HISS against r²SCAN": {"on_each_member's_sign": {"agree": 16, "disagree": 0}, "on_each_pair's_order": {"agree": 93, "disagree": 5, "too_close_to_tell": 22}, "mean_difference": 0.898, "mean_absolute_difference_as_percent_of_the_mean_size": 15.3, "mean_absolute_difference_in_changes_between_members_as_percent_of_their_mean_size": 39.3}, "HSE06, relaxed against r²SCAN": {"on_each_member's_sign": {"agree": 16, "disagree": 0}, "on_each_pair's_order": {"agree": 100, "disagree": 1, "too_close_to_tell": 19}, "mean_difference": 0.236, "mean_absolute_difference_as_percent_of_the_mean_size": 4.0, "mean_absolute_difference_in_changes_between_members_as_percent_of_their_mean_size": 12.9}}}, {"quantity": "the formation energy at charge 0, in eV", "methods_and_checks": ["Plane-wave PAW DFT in our DFT code, in periodic amorphous cells of about 72 metal atoms that a learned potential quenched and r²SCAN relaxed. r²SCAN found the structures, and the hybrids are single points there. DD-PBE0 has 1/ε∞ of exact exchange, and HISS is a double range-separated hybrid. Each site is an O that was chosen at random, apart from its cell's others. \"HSE06, relaxed\" is no single point, but has each structure converged again in HSE06. At each charge DFT relaxed starting structures about the site. Where a first round of those gave a form of the wanted sort, with an even number of electrons, a learned potential proposed more. The lowest form of that sort was taken, which needn't be the lowest in the cell. Where hops were searched, it then settled, step by step, into any lower minimum that it reaches with its charge kept, either over less than 0.2 eV or, if that minimum is no hop away, by a way no higher than its lowest hop. The film wasn't annealed about it. At −1 it's the ion N³⁻ at the chosen O's site, or within 2.5 Å of it. At 0 that N has one hole, and at +1 it's bonded to a neighbouring O, wherever the two then lie. A lone N with two holes, or one that is bonded to several O, wasn't searched. A single hole counts as trapped if two atoms have at least 0.45 of its spin in r²SCAN, by Hirshfeld's moments. r²SCAN tends to spread a hole, and to distort the film too little about it. It may find none where a hybrid would, and the hybrids' single points may bind one too weakly. That, or a missed form, would make the correlation energy U too low. A formation energy has the Fermi level at the same method's conduction edge, counts N from ½N₂ and O from ½O₂ at rest, and has Kumagai and Oba's correction for a charge's images. A level (q/q′) is the Fermi level at which those charges' lowest forms tie. Unless they say otherwise, levels are counted from the same method's conduction edge in the perfect cell, with its atoms at rest, so a positive one is in the band. The valence edge is that cell's highest filled level, and a level under it means that the holes would rather be in the band. Two charges' forms may lie at different places, and what is calculated from both then includes the energy of that move. A site that has no such form, as one that traps nothing, has no value. At 30 sites of ten such defects in three compositions, r²SCAN's search was repeated with up to twice the starts and other random shakes. Of their 55 forms, 51 kept their energy within 0.05 eV. The other four differed by 0.3 to 0.5 eV (20 to 35% of r²SCAN's mean gap), two each way, so a search can miss a lower form. In cells four times as large, relaxed again in r²SCAN at the lower cutoff and with no new search, 55 formation energies moved by 0.13 eV, and 39 levels by 0.12 (root mean squares; both about 9% of that gap). Those of charged added O, of two holes and of two trapped electrons moved by up to 0.5. At the same structures, 16 r²SCAN levels differed in VASP by 0.04 eV, and 47 formation energies by 0.08 (root mean squares; 3 and 6% of that gap). From each method's conduction edge, 27 two-electron levels of added O, and of N, F or Cl in an O's place, lay on average 0.60 eV higher in r²SCAN than in the RPA with G₀W₀'s edge, and 0.42 higher in HSE06 (20 and 14% of G₀W₀'s gap). DD-PBE0's and HISS's differed from the RPA's by 2 and 4% of it (root mean squares). No energy or level of this defect in an amorphous film was compared with a measurement, so those and their trends with composition are unchecked. In crystals, the enthalpies of making Zn₃N₂, GaN and InN from their metals' oxides and N₂, with O₂ given off, were compared with measured ones, at 298 K and with r²SCAN's harmonic modes. HSE06's were 8% too low (0.39 eV for each N; a root mean square), which misses our bar of 0.2 eV, DD-PBE0's 8%, r²SCAN's 6% and HISS's 3%. HSE06's changes between metals were off by 22% of the measured changes, within our bar of 50%. In crystalline ZnO, the (0/−1) level's depth under the conduction edge was compared with a measured optical threshold. HSE06's was 45% too shallow (0.95 eV), which misses our bar of 0.3 eV, r²SCAN's 72%, DD-PBE0's 30% and HISS's 27%, though a threshold can overstate a level's depth. There HSE06 puts most of the neutral form's hole on N, as is observed. The level's change between oxides is unchecked. HSE06's gap of amorphous InGaZnO₄ is 21% under measured ones, and DD-PBE0's and HISS's are 8 to 9% over."], "members": [{"member": "cell 1, site 114 (Ga3)", "r²SCAN": 4.51, "HSE06": 4.61, "DD-PBE0": 4.63, "HISS": 4.7, "HSE06, relaxed": 4.61}, {"member": "cell 1, site 127 (Ga2Zn)", "r²SCAN": 4.37, "HSE06": 4.51, "DD-PBE0": 4.53, "HISS": 4.59, "HSE06, relaxed": 4.5}, {"member": "cell 2, site 149 (Ga3)", "r²SCAN": 4.57, "HSE06": 4.67, "DD-PBE0": 4.69, "HISS": 4.75, "HSE06, relaxed": 4.67}, {"member": "cell 2, site 156 (Ga3)", "r²SCAN": 4.52, "HSE06": 4.62, "DD-PBE0": 4.63, "HISS": 4.71, "HSE06, relaxed": 4.61}, {"member": "cell 3, site 167 (Ga3)", "r²SCAN": 4.48, "HSE06": 4.56, "DD-PBE0": 4.56, "HISS": 4.61, "HSE06, relaxed": 4.56}, {"member": "cell 3, site 93 (Ga2Zn2)", "note": "Its own metals are Ga2Zn.", "r²SCAN": 4.61, "HSE06": 4.71, "DD-PBE0": 4.72, "HISS": 4.75, "HSE06, relaxed": 4.7}, {"member": "cell 4, site 104 (Ga2Zn)", "r²SCAN": 4.46, "HSE06": 4.58, "DD-PBE0": 4.59, "HISS": 4.65, "HSE06, relaxed": 4.57}, {"member": "cell 4, site 161 (Ga2Zn)", "r²SCAN": 4.24, "HSE06": 4.33, "DD-PBE0": 4.33, "HISS": 4.39, "HSE06, relaxed": 4.31}, {"member": "cell 5, site 118 (Ga2Zn2)", "note": "Its own metals are Ga2Zn. ", "r²SCAN": 4.74, "HSE06": 4.83, "DD-PBE0": 4.85, "HISS": 4.9, "HSE06, relaxed": 4.82}, {"member": "cell 5, site 164 (Ga2Zn)", "r²SCAN": 4.49, "HSE06": 4.6, "DD-PBE0": 4.62, "HISS": 4.68, "HSE06, relaxed": 4.6}, {"member": "cell 6, site 112 (Ga3)", "r²SCAN": 4.32, "HSE06": 4.43, "DD-PBE0": 4.46, "HISS": 4.55, "HSE06, relaxed": 4.43}, {"member": "cell 6, site 79 (Ga3)", "r²SCAN": 4.24, "HSE06": 4.35, "DD-PBE0": 4.36, "HISS": 4.41, "HSE06, relaxed": 4.34}, {"member": "cell 7, site 112 (Ga2Zn)", "r²SCAN": 4.74, "HSE06": 4.83, "DD-PBE0": 4.83, "HISS": 4.89, "HSE06, relaxed": 4.86}, {"member": "cell 7, site 136 (Ga2Zn)", "note": "Its own metals are Ga3.", "r²SCAN": 4.27, "HSE06": 4.33, "DD-PBE0": 4.31, "HISS": 4.33, "HSE06, relaxed": 4.36}, {"member": "cell 8, site 138 (Ga2Zn2)", "note": "Its defect led to a lower form of the cell.", "r²SCAN": 4.66, "HSE06": 4.85, "DD-PBE0": 4.9, "HISS": 5.0, "HSE06, relaxed": 4.83}, {"member": "cell 8, site 148 (Ga2Zn)", "r²SCAN": 4.68, "HSE06": 4.84, "DD-PBE0": 4.9, "HISS": 5.04, "HSE06, relaxed": 4.84}], "agreement": {"margin": 0.05, "all methods": {"on_each_member's_sign": {"agree": 16, "disagree": 0}, "on_each_pair's_order": {"agree": 92, "disagree": 4, "too_close_to_tell": 24}}, "HSE06 against r²SCAN": {"on_each_member's_sign": {"agree": 16, "disagree": 0}, "on_each_pair's_order": {"agree": 95, "disagree": 0, "too_close_to_tell": 25}, "mean_difference": 0.109, "mean_absolute_difference_as_percent_of_the_mean_size": 2.4, "mean_absolute_difference_in_changes_between_members_as_percent_of_their_mean_size": 16.8}, "DD-PBE0 against r²SCAN": {"on_each_member's_sign": {"agree": 16, "disagree": 0}, "on_each_pair's_order": {"agree": 95, "disagree": 2, "too_close_to_tell": 23}, "mean_difference": 0.126, "mean_absolute_difference_as_percent_of_the_mean_size": 2.8, "mean_absolute_difference_in_changes_between_members_as_percent_of_their_mean_size": 26.4}, "HISS against r²SCAN": {"on_each_member's_sign": {"agree": 16, "disagree": 0}, "on_each_pair's_order": {"agree": 93, "disagree": 4, "too_close_to_tell": 23}, "mean_difference": 0.191, "mean_absolute_difference_as_percent_of_the_mean_size": 4.2, "mean_absolute_difference_in_changes_between_members_as_percent_of_their_mean_size": 39.1}, "HSE06, relaxed against r²SCAN": {"on_each_member's_sign": {"agree": 16, "disagree": 0}, "on_each_pair's_order": {"agree": 96, "disagree": 0, "too_close_to_tell": 24}, "mean_difference": 0.107, "mean_absolute_difference_as_percent_of_the_mean_size": 2.4, "mean_absolute_difference_in_changes_between_members_as_percent_of_their_mean_size": 15.2}}}, {"quantity": "the formation energy at charge −1, in eV", "methods_and_checks": ["Plane-wave PAW DFT in our DFT code, in periodic amorphous cells of about 72 metal atoms that a learned potential quenched and r²SCAN relaxed. r²SCAN found the structures, and the hybrids are single points there. DD-PBE0 has 1/ε∞ of exact exchange, and HISS is a double range-separated hybrid. Each site is an O that was chosen at random, apart from its cell's others. \"HSE06, relaxed\" is no single point, but has each structure converged again in HSE06. At each charge DFT relaxed starting structures about the site. Where a first round of those gave a form of the wanted sort, with an even number of electrons, a learned potential proposed more. The lowest form of that sort was taken, which needn't be the lowest in the cell. Where hops were searched, it then settled, step by step, into any lower minimum that it reaches with its charge kept, either over less than 0.2 eV or, if that minimum is no hop away, by a way no higher than its lowest hop. The film wasn't annealed about it. At −1 it's the ion N³⁻ at the chosen O's site, or within 2.5 Å of it. At 0 that N has one hole, and at +1 it's bonded to a neighbouring O, wherever the two then lie. A lone N with two holes, or one that is bonded to several O, wasn't searched. A single hole counts as trapped if two atoms have at least 0.45 of its spin in r²SCAN, by Hirshfeld's moments. r²SCAN tends to spread a hole, and to distort the film too little about it. It may find none where a hybrid would, and the hybrids' single points may bind one too weakly. That, or a missed form, would make the correlation energy U too low. A formation energy has the Fermi level at the same method's conduction edge, counts N from ½N₂ and O from ½O₂ at rest, and has Kumagai and Oba's correction for a charge's images. A level (q/q′) is the Fermi level at which those charges' lowest forms tie. Unless they say otherwise, levels are counted from the same method's conduction edge in the perfect cell, with its atoms at rest, so a positive one is in the band. The valence edge is that cell's highest filled level, and a level under it means that the holes would rather be in the band. Two charges' forms may lie at different places, and what is calculated from both then includes the energy of that move. A site that has no such form, as one that traps nothing, has no value. At 30 sites of ten such defects in three compositions, r²SCAN's search was repeated with up to twice the starts and other random shakes. Of their 55 forms, 51 kept their energy within 0.05 eV. The other four differed by 0.3 to 0.5 eV (20 to 35% of r²SCAN's mean gap), two each way, so a search can miss a lower form. In cells four times as large, relaxed again in r²SCAN at the lower cutoff and with no new search, 55 formation energies moved by 0.13 eV, and 39 levels by 0.12 (root mean squares; both about 9% of that gap). Those of charged added O, of two holes and of two trapped electrons moved by up to 0.5. At the same structures, 16 r²SCAN levels differed in VASP by 0.04 eV, and 47 formation energies by 0.08 (root mean squares; 3 and 6% of that gap). From each method's conduction edge, 27 two-electron levels of added O, and of N, F or Cl in an O's place, lay on average 0.60 eV higher in r²SCAN than in the RPA with G₀W₀'s edge, and 0.42 higher in HSE06 (20 and 14% of G₀W₀'s gap). DD-PBE0's and HISS's differed from the RPA's by 2 and 4% of it (root mean squares). No energy or level of this defect in an amorphous film was compared with a measurement, so those and their trends with composition are unchecked. In crystals, the enthalpies of making Zn₃N₂, GaN and InN from their metals' oxides and N₂, with O₂ given off, were compared with measured ones, at 298 K and with r²SCAN's harmonic modes. HSE06's were 8% too low (0.39 eV for each N; a root mean square), which misses our bar of 0.2 eV, DD-PBE0's 8%, r²SCAN's 6% and HISS's 3%. HSE06's changes between metals were off by 22% of the measured changes, within our bar of 50%. In crystalline ZnO, the (0/−1) level's depth under the conduction edge was compared with a measured optical threshold. HSE06's was 45% too shallow (0.95 eV), which misses our bar of 0.3 eV, r²SCAN's 72%, DD-PBE0's 30% and HISS's 27%, though a threshold can overstate a level's depth. There HSE06 puts most of the neutral form's hole on N, as is observed. The level's change between oxides is unchecked. HSE06's gap of amorphous InGaZnO₄ is 21% under measured ones, and DD-PBE0's and HISS's are 8 to 9% over."], "members": [{"member": "cell 1, site 114 (Ga3)", "note": "Its own metals are Ga3Zn.", "r²SCAN": 3.23, "HSE06": 2.93, "DD-PBE0": 2.39, "HISS": 2.68, "HSE06, relaxed": 2.9}, {"member": "cell 1, site 127 (Ga2Zn)", "note": "Its own metals are Ga2Zn2.", "r²SCAN": 3.77, "HSE06": 3.52, "DD-PBE0": 3.04, "HISS": 3.4, "HSE06, relaxed": 3.49}, {"member": "cell 2, site 149 (Ga3)", "note": "Its own metals are Ga4.", "r²SCAN": 3.28, "HSE06": 2.97, "DD-PBE0": 2.46, "HISS": 2.74, "HSE06, relaxed": 2.95}, {"member": "cell 2, site 156 (Ga3)", "note": "Its own metals are Ga3Zn.", "r²SCAN": 3.45, "HSE06": 3.17, "DD-PBE0": 2.67, "HISS": 2.99, "HSE06, relaxed": 3.14}, {"member": "cell 3, site 167 (Ga3)", "note": "Its own metals are Ga3Zn.", "r²SCAN": 3.69, "HSE06": 3.45, "DD-PBE0": 2.96, "HISS": 3.3, "HSE06, relaxed": 3.42}, {"member": "cell 3, site 93 (Ga2Zn2)", "r²SCAN": 3.51, "HSE06": 3.23, "DD-PBE0": 2.73, "HISS": 3.01, "HSE06, relaxed": 3.2}, {"member": "cell 4, site 104 (Ga2Zn)", "r²SCAN": 4.06, "HSE06": 3.84, "DD-PBE0": 3.35, "HISS": 3.66, "HSE06, relaxed": 3.81}, {"member": "cell 4, site 161 (Ga2Zn)", "r²SCAN": 3.85, "HSE06": 3.55, "DD-PBE0": 3.01, "HISS": 3.26, "HSE06, relaxed": 3.52}, {"member": "cell 5, site 118 (Ga2Zn2)", "r²SCAN": 3.72, "HSE06": 3.44, "DD-PBE0": 2.94, "HISS": 3.27, "HSE06, relaxed": 3.42}, {"member": "cell 5, site 164 (Ga2Zn)", "r²SCAN": 3.8, "HSE06": 3.55, "DD-PBE0": 3.05, "HISS": 3.34, "HSE06, relaxed": 3.51}, {"member": "cell 6, site 112 (Ga3)", "note": "Its own metals are Ga4.", "r²SCAN": 2.95, "HSE06": 2.65, "DD-PBE0": 2.12, "HISS": 2.35, "HSE06, relaxed": 2.63}, {"member": "cell 6, site 79 (Ga3)", "r²SCAN": 3.09, "HSE06": 2.81, "DD-PBE0": 2.28, "HISS": 2.55, "HSE06, relaxed": 2.78}, {"member": "cell 7, site 112 (Ga2Zn)", "note": "Its own metals are Ga3Zn.", "r²SCAN": 3.36, "HSE06": 3.09, "DD-PBE0": 2.58, "HISS": 2.89, "HSE06, relaxed": 3.09}, {"member": "cell 7, site 136 (Ga2Zn)", "note": "Its own metals are Ga3Zn.", "r²SCAN": 3.35, "HSE06": 2.99, "DD-PBE0": 2.42, "HISS": 2.65, "HSE06, relaxed": 3.0}, {"member": "cell 8, site 138 (Ga2Zn2)", "note": "Its defect led to a lower form of the cell.", "r²SCAN": 3.07, "HSE06": 2.76, "DD-PBE0": 2.25, "HISS": 2.53, "HSE06, relaxed": 2.74}, {"member": "cell 8, site 148 (Ga2Zn)", "note": "Its own metals are Ga3Zn.", "r²SCAN": 3.68, "HSE06": 3.43, "DD-PBE0": 2.95, "HISS": 3.34, "HSE06, relaxed": 3.41}], "agreement": {"margin": 0.05, "all methods": {"on_each_member's_sign": {"agree": 16, "disagree": 0}, "on_each_pair's_order": {"agree": 101, "disagree": 3, "too_close_to_tell": 16}}, "HSE06 against r²SCAN": {"on_each_member's_sign": {"agree": 16, "disagree": 0}, "on_each_pair's_order": {"agree": 109, "disagree": 0, "too_close_to_tell": 11}, "mean_difference": -0.28, "mean_absolute_difference_as_percent_of_the_mean_size": 8.0, "mean_absolute_difference_in_changes_between_members_as_percent_of_their_mean_size": 10.2}, "DD-PBE0 against r²SCAN": {"on_each_member's_sign": {"agree": 16, "disagree": 0}, "on_each_pair's_order": {"agree": 107, "disagree": 0, "too_close_to_tell": 13}, "mean_difference": -0.791, "mean_absolute_difference_as_percent_of_the_mean_size": 22.7, "mean_absolute_difference_in_changes_between_members_as_percent_of_their_mean_size": 16.8}, "HISS against r²SCAN": {"on_each_member's_sign": {"agree": 16, "disagree": 0}, "on_each_pair's_order": {"agree": 102, "disagree": 3, "too_close_to_tell": 15}, "mean_difference": -0.494, "mean_absolute_difference_as_percent_of_the_mean_size": 14.1, "mean_absolute_difference_in_changes_between_members_as_percent_of_their_mean_size": 29.3}, "HSE06, relaxed against r²SCAN": {"on_each_member's_sign": {"agree": 16, "disagree": 0}, "on_each_pair's_order": {"agree": 108, "disagree": 0, "too_close_to_tell": 12}, "mean_difference": -0.303, "mean_absolute_difference_as_percent_of_the_mean_size": 8.7, "mean_absolute_difference_in_changes_between_members_as_percent_of_their_mean_size": 8.9}}}, {"quantity": "the energy of filling the same site's vacancy from ½N₂, from charge 0 to −1, with electrons at the conduction edge, in eV", "methods_and_checks": ["Plane-wave PAW DFT in our DFT code, in periodic amorphous cells of about 72 metal atoms that a learned potential quenched and r²SCAN relaxed. r²SCAN found the structures, and the hybrids are single points there. DD-PBE0 has 1/ε∞ of exact exchange, and HISS is a double range-separated hybrid. Each site is an O that was chosen at random, apart from its cell's others. \"HSE06, relaxed\" is no single point, but has each structure converged again in HSE06. At each charge DFT relaxed starting structures about the site. Where a first round of those gave a form of the wanted sort, with an even number of electrons, a learned potential proposed more. The lowest form of that sort was taken, which needn't be the lowest in the cell. Where hops were searched, it then settled, step by step, into any lower minimum that it reaches with its charge kept, either over less than 0.2 eV or, if that minimum is no hop away, by a way no higher than its lowest hop. The film wasn't annealed about it. At −1 it's the ion N³⁻ at the chosen O's site, or within 2.5 Å of it. At 0 that N has one hole, and at +1 it's bonded to a neighbouring O, wherever the two then lie. A lone N with two holes, or one that is bonded to several O, wasn't searched. A single hole counts as trapped if two atoms have at least 0.45 of its spin in r²SCAN, by Hirshfeld's moments. r²SCAN tends to spread a hole, and to distort the film too little about it. It may find none where a hybrid would, and the hybrids' single points may bind one too weakly. That, or a missed form, would make the correlation energy U too low. A formation energy has the Fermi level at the same method's conduction edge, counts N from ½N₂ and O from ½O₂ at rest, and has Kumagai and Oba's correction for a charge's images. A level (q/q′) is the Fermi level at which those charges' lowest forms tie. Unless they say otherwise, levels are counted from the same method's conduction edge in the perfect cell, with its atoms at rest, so a positive one is in the band. The valence edge is that cell's highest filled level, and a level under it means that the holes would rather be in the band. Two charges' forms may lie at different places, and what is calculated from both then includes the energy of that move. A site that has no such form, as one that traps nothing, has no value. At 30 sites of ten such defects in three compositions, r²SCAN's search was repeated with up to twice the starts and other random shakes. Of their 55 forms, 51 kept their energy within 0.05 eV. The other four differed by 0.3 to 0.5 eV (20 to 35% of r²SCAN's mean gap), two each way, so a search can miss a lower form. In cells four times as large, relaxed again in r²SCAN at the lower cutoff and with no new search, 55 formation energies moved by 0.13 eV, and 39 levels by 0.12 (root mean squares; both about 9% of that gap). Those of charged added O, of two holes and of two trapped electrons moved by up to 0.5. At the same structures, 16 r²SCAN levels differed in VASP by 0.04 eV, and 47 formation energies by 0.08 (root mean squares; 3 and 6% of that gap). From each method's conduction edge, 27 two-electron levels of added O, and of N, F or Cl in an O's place, lay on average 0.60 eV higher in r²SCAN than in the RPA with G₀W₀'s edge, and 0.42 higher in HSE06 (20 and 14% of G₀W₀'s gap). DD-PBE0's and HISS's differed from the RPA's by 2 and 4% of it (root mean squares). No energy or level of this defect in an amorphous film was compared with a measurement, so those and their trends with composition are unchecked. In crystals, the enthalpies of making Zn₃N₂, GaN and InN from their metals' oxides and N₂, with O₂ given off, were compared with measured ones, at 298 K and with r²SCAN's harmonic modes. HSE06's were 8% too low (0.39 eV for each N; a root mean square), which misses our bar of 0.2 eV, DD-PBE0's 8%, r²SCAN's 6% and HISS's 3%. HSE06's changes between metals were off by 22% of the measured changes, within our bar of 50%. In crystalline ZnO, the (0/−1) level's depth under the conduction edge was compared with a measured optical threshold. HSE06's was 45% too shallow (0.95 eV), which misses our bar of 0.3 eV, r²SCAN's 72%, DD-PBE0's 30% and HISS's 27%, though a threshold can overstate a level's depth. There HSE06 puts most of the neutral form's hole on N, as is observed. The level's change between oxides is unchecked. HSE06's gap of amorphous InGaZnO₄ is 21% under measured ones, and DD-PBE0's and HISS's are 8 to 9% over."], "members": [{"member": "cell 1, site 114 (Ga3)", "r²SCAN": -1.26, "HSE06": -1.42, "DD-PBE0": -2.1, "HISS": -2.12, "HSE06, relaxed": -1.44}, {"member": "cell 1, site 127 (Ga2Zn)", "r²SCAN": -0.11, "HSE06": -0.18, "DD-PBE0": -0.77, "HISS": -0.66, "HSE06, relaxed": -0.2}, {"member": "cell 2, site 149 (Ga3)", "r²SCAN": -1.02, "HSE06": -1.22, "DD-PBE0": -1.88, "HISS": -1.91, "HSE06, relaxed": -1.23}, {"member": "cell 2, site 156 (Ga3)", "r²SCAN": -0.82, "HSE06": -0.92, "DD-PBE0": -1.55, "HISS": -1.51, "HSE06, relaxed": -0.94}, {"member": "cell 3, site 167 (Ga3)", "r²SCAN": -0.93, "HSE06": -1.05, "DD-PBE0": -1.71, "HISS": -1.73, "HSE06, relaxed": -1.07}, {"member": "cell 3, site 93 (Ga2Zn2)", "r²SCAN": -0.38, "HSE06": -0.48, "DD-PBE0": -1.11, "HISS": -1.11, "HSE06, relaxed": -0.51}, {"member": "cell 4, site 104 (Ga2Zn)", "r²SCAN": 0.18, "HSE06": 0.05, "DD-PBE0": -0.59, "HISS": -0.58, "HSE06, relaxed": 0.02}, {"member": "cell 4, site 161 (Ga2Zn)", "r²SCAN": -0.08, "HSE06": -0.2, "DD-PBE0": -0.87, "HISS": -0.92, "HSE06, relaxed": -0.23}, {"member": "cell 5, site 164 (Ga2Zn)", "r²SCAN": -0.1, "HSE06": -0.19, "DD-PBE0": -0.84, "HISS": -0.87, "HSE06, relaxed": -0.22}, {"member": "cell 6, site 112 (Ga3)", "r²SCAN": -0.57, "HSE06": -0.73, "DD-PBE0": -1.4, "HISS": -1.41, "HSE06, relaxed": -0.75}, {"member": "cell 6, site 79 (Ga3)", "r²SCAN": -1.23, "HSE06": -1.43, "DD-PBE0": -2.12, "HISS": -2.21, "HSE06, relaxed": -1.45}, {"member": "cell 7, site 112 (Ga2Zn)", "r²SCAN": -0.63, "HSE06": -0.72, "DD-PBE0": -1.31, "HISS": -1.22, "HSE06, relaxed": -0.75}, {"member": "cell 7, site 136 (Ga2Zn)", "r²SCAN": 0.18, "HSE06": 0.06, "DD-PBE0": -0.59, "HISS": -0.55, "HSE06, relaxed": 0.04}, {"member": "cell 8, site 138 (Ga2Zn2)", "note": "Its defect led to a lower form of the cell.", "r²SCAN": -1.1, "HSE06": -1.24, "DD-PBE0": -1.89, "HISS": -1.87, "HSE06, relaxed": -1.25}, {"member": "cell 8, site 148 (Ga2Zn)", "r²SCAN": -0.13, "HSE06": -0.2, "DD-PBE0": -0.8, "HISS": -0.7, "HSE06, relaxed": -0.21}], "agreement": {"margin": 0.05, "all methods": {"on_each_member's_sign": {"agree": 13, "disagree": 2}, "on_each_pair's_order": {"agree": 95, "disagree": 1, "too_close_to_tell": 9}}, "HSE06 against r²SCAN": {"on_each_member's_sign": {"agree": 14, "disagree": 0, "too_close_to_tell": 1}, "on_each_pair's_order": {"agree": 95, "disagree": 0, "too_close_to_tell": 10}, "mean_difference": -0.125, "mean_absolute_difference_as_percent_of_the_mean_size": 21.4, "mean_absolute_difference_in_changes_between_members_as_percent_of_their_mean_size": 8.0}, "DD-PBE0 against r²SCAN": {"on_each_member's_sign": {"agree": 13, "disagree": 2}, "on_each_pair's_order": {"agree": 95, "disagree": 1, "too_close_to_tell": 9}, "mean_difference": -0.769, "mean_absolute_difference_as_percent_of_the_mean_size": 132.2, "mean_absolute_difference_in_changes_between_members_as_percent_of_their_mean_size": 13.5}, "HISS against r²SCAN": {"on_each_member's_sign": {"agree": 13, "disagree": 2}, "on_each_pair's_order": {"agree": 95, "disagree": 1, "too_close_to_tell": 9}, "mean_difference": -0.758, "mean_absolute_difference_as_percent_of_the_mean_size": 130.4, "mean_absolute_difference_in_changes_between_members_as_percent_of_their_mean_size": 23.4}, "HSE06, relaxed against r²SCAN": {"on_each_member's_sign": {"agree": 13, "disagree": 0, "too_close_to_tell": 2}, "on_each_pair's_order": {"agree": 95, "disagree": 0, "too_close_to_tell": 10}, "mean_difference": -0.146, "mean_absolute_difference_as_percent_of_the_mean_size": 25.1, "mean_absolute_difference_in_changes_between_members_as_percent_of_their_mean_size": 7.7}}}, {"quantity": "the energy of filling the same site's vacancy from ½N₂, from charge +2 to −1, with electrons at the conduction edge, in eV", "methods_and_checks": ["Plane-wave PAW DFT in our DFT code, in periodic amorphous cells of about 72 metal atoms that a learned potential quenched and r²SCAN relaxed. r²SCAN found the structures, and the hybrids are single points there. DD-PBE0 has 1/ε∞ of exact exchange, and HISS is a double range-separated hybrid. Each site is an O that was chosen at random, apart from its cell's others. \"HSE06, relaxed\" is no single point, but has each structure converged again in HSE06. At each charge DFT relaxed starting structures about the site. Where a first round of those gave a form of the wanted sort, with an even number of electrons, a learned potential proposed more. The lowest form of that sort was taken, which needn't be the lowest in the cell. Where hops were searched, it then settled, step by step, into any lower minimum that it reaches with its charge kept, either over less than 0.2 eV or, if that minimum is no hop away, by a way no higher than its lowest hop. The film wasn't annealed about it. At −1 it's the ion N³⁻ at the chosen O's site, or within 2.5 Å of it. At 0 that N has one hole, and at +1 it's bonded to a neighbouring O, wherever the two then lie. A lone N with two holes, or one that is bonded to several O, wasn't searched. A single hole counts as trapped if two atoms have at least 0.45 of its spin in r²SCAN, by Hirshfeld's moments. r²SCAN tends to spread a hole, and to distort the film too little about it. It may find none where a hybrid would, and the hybrids' single points may bind one too weakly. That, or a missed form, would make the correlation energy U too low. A formation energy has the Fermi level at the same method's conduction edge, counts N from ½N₂ and O from ½O₂ at rest, and has Kumagai and Oba's correction for a charge's images. A level (q/q′) is the Fermi level at which those charges' lowest forms tie. Unless they say otherwise, levels are counted from the same method's conduction edge in the perfect cell, with its atoms at rest, so a positive one is in the band. The valence edge is that cell's highest filled level, and a level under it means that the holes would rather be in the band. Two charges' forms may lie at different places, and what is calculated from both then includes the energy of that move. A site that has no such form, as one that traps nothing, has no value. At 30 sites of ten such defects in three compositions, r²SCAN's search was repeated with up to twice the starts and other random shakes. Of their 55 forms, 51 kept their energy within 0.05 eV. The other four differed by 0.3 to 0.5 eV (20 to 35% of r²SCAN's mean gap), two each way, so a search can miss a lower form. In cells four times as large, relaxed again in r²SCAN at the lower cutoff and with no new search, 55 formation energies moved by 0.13 eV, and 39 levels by 0.12 (root mean squares; both about 9% of that gap). Those of charged added O, of two holes and of two trapped electrons moved by up to 0.5. At the same structures, 16 r²SCAN levels differed in VASP by 0.04 eV, and 47 formation energies by 0.08 (root mean squares; 3 and 6% of that gap). From each method's conduction edge, 27 two-electron levels of added O, and of N, F or Cl in an O's place, lay on average 0.60 eV higher in r²SCAN than in the RPA with G₀W₀'s edge, and 0.42 higher in HSE06 (20 and 14% of G₀W₀'s gap). DD-PBE0's and HISS's differed from the RPA's by 2 and 4% of it (root mean squares). No energy or level of this defect in an amorphous film was compared with a measurement, so those and their trends with composition are unchecked. In crystals, the enthalpies of making Zn₃N₂, GaN and InN from their metals' oxides and N₂, with O₂ given off, were compared with measured ones, at 298 K and with r²SCAN's harmonic modes. HSE06's were 8% too low (0.39 eV for each N; a root mean square), which misses our bar of 0.2 eV, DD-PBE0's 8%, r²SCAN's 6% and HISS's 3%. HSE06's changes between metals were off by 22% of the measured changes, within our bar of 50%. In crystalline ZnO, the (0/−1) level's depth under the conduction edge was compared with a measured optical threshold. HSE06's was 45% too shallow (0.95 eV), which misses our bar of 0.3 eV, r²SCAN's 72%, DD-PBE0's 30% and HISS's 27%, though a threshold can overstate a level's depth. There HSE06 puts most of the neutral form's hole on N, as is observed. The level's change between oxides is unchecked. HSE06's gap of amorphous InGaZnO₄ is 21% under measured ones, and DD-PBE0's and HISS's are 8 to 9% over."], "members": [{"member": "cell 1, site 114 (Ga3)", "r²SCAN": -2.58, "HSE06": -3.25, "DD-PBE0": -4.95, "HISS": -4.56, "HSE06, relaxed": -3.31}, {"member": "cell 1, site 127 (Ga2Zn)", "r²SCAN": 0.17, "HSE06": -0.37, "DD-PBE0": -2.02, "HISS": -1.47, "HSE06, relaxed": -0.44}, {"member": "cell 2, site 149 (Ga3)", "r²SCAN": -0.19, "HSE06": -0.86, "DD-PBE0": -2.6, "HISS": -2.32, "HSE06, relaxed": -0.92}, {"member": "cell 2, site 156 (Ga3)", "r²SCAN": -0.64, "HSE06": -1.31, "DD-PBE0": -3.01, "HISS": -2.55, "HSE06, relaxed": -1.39}, {"member": "cell 3, site 167 (Ga3)", "r²SCAN": -1.71, "HSE06": -2.27, "DD-PBE0": -3.97, "HISS": -3.58, "HSE06, relaxed": -2.34}, {"member": "cell 3, site 93 (Ga2Zn2)", "r²SCAN": -0.59, "HSE06": -1.17, "DD-PBE0": -2.84, "HISS": -2.42, "HSE06, relaxed": -1.24}, {"member": "cell 4, site 104 (Ga2Zn)", "r²SCAN": -0.7, "HSE06": -1.41, "DD-PBE0": -3.13, "HISS": -2.75}, {"member": "cell 4, site 161 (Ga2Zn)", "r²SCAN": -0.42, "HSE06": -1.04, "DD-PBE0": -2.74, "HISS": -2.37, "HSE06, relaxed": -1.14}, {"member": "cell 5, site 164 (Ga2Zn)", "r²SCAN": -0.79, "HSE06": -1.35, "DD-PBE0": -3.01, "HISS": -2.53, "HSE06, relaxed": -1.42}, {"member": "cell 6, site 112 (Ga3)", "r²SCAN": -1.59, "HSE06": -2.26, "DD-PBE0": -3.97, "HISS": -3.59, "HSE06, relaxed": -2.31}, {"member": "cell 6, site 79 (Ga3)", "r²SCAN": -2.01, "HSE06": -2.75, "DD-PBE0": -4.53, "HISS": -4.25, "HSE06, relaxed": -2.81}, {"member": "cell 7, site 112 (Ga2Zn)", "r²SCAN": -1.23, "HSE06": -1.89, "DD-PBE0": -3.6, "HISS": -3.16, "HSE06, relaxed": -2.0}, {"member": "cell 7, site 136 (Ga2Zn)", "r²SCAN": -0.26, "HSE06": -0.9, "DD-PBE0": -2.62, "HISS": -2.21, "HSE06, relaxed": -0.95}, {"member": "cell 8, site 138 (Ga2Zn2)", "note": "Its defect led to a lower form of the cell.", "r²SCAN": -1.34, "HSE06": -1.99, "DD-PBE0": -3.71, "HISS": -3.24, "HSE06, relaxed": -2.04}, {"member": "cell 8, site 148 (Ga2Zn)", "r²SCAN": -0.91, "HSE06": -1.59, "DD-PBE0": -3.29, "HISS": -2.84, "HSE06, relaxed": -1.64}], "agreement": {"margin": 0.05, "all methods": {"on_each_member's_sign": {"agree": 14, "disagree": 1}, "on_each_pair's_order": {"agree": 97, "disagree": 2, "too_close_to_tell": 6}}, "HSE06 against r²SCAN": {"on_each_member's_sign": {"agree": 14, "disagree": 1}, "on_each_pair's_order": {"agree": 100, "disagree": 1, "too_close_to_tell": 4}, "mean_difference": -0.641, "mean_absolute_difference_as_percent_of_the_mean_size": 63.6, "mean_absolute_difference_in_changes_between_members_as_percent_of_their_mean_size": 7.6}, "DD-PBE0 against r²SCAN": {"on_each_member's_sign": {"agree": 14, "disagree": 1}, "on_each_pair's_order": {"agree": 100, "disagree": 1, "too_close_to_tell": 4}, "mean_difference": -2.35, "mean_absolute_difference_as_percent_of_the_mean_size": 232.7, "mean_absolute_difference_in_changes_between_members_as_percent_of_their_mean_size": 11.0}, "HISS against r²SCAN": {"on_each_member's_sign": {"agree": 14, "disagree": 1}, "on_each_pair's_order": {"agree": 98, "disagree": 2, "too_close_to_tell": 5}, "mean_difference": -1.94, "mean_absolute_difference_as_percent_of_the_mean_size": 192.0, "mean_absolute_difference_in_changes_between_members_as_percent_of_their_mean_size": 18.6}, "HSE06, relaxed against r²SCAN": {"on_each_member's_sign": {"agree": 13, "disagree": 1}, "on_each_pair's_order": {"agree": 86, "disagree": 0, "too_close_to_tell": 5}, "mean_difference": -0.704, "mean_absolute_difference_as_percent_of_the_mean_size": 68.3, "mean_absolute_difference_in_changes_between_members_as_percent_of_their_mean_size": 7.2}}}]}